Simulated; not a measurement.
{"material": "Pb in Ru at 400 K", "family": "solutes at the grain boundaries of liners, plugs and other chip metals", "design": {"metal": "Ru", "solute": "Pb", "kelvin": 400}, "subject": "A solute's segregation to high-angle grain boundaries of a metal", "method": "The DFT code: r²SCAN with PAW at 420 eV and Gaussian smearing of 0.2 eV, extrapolated to none, with spin where the host is Co, and a starting spin on solutes that may keep one. One solute lies in a crystal of 96 to 128 atoms, or at one of three high-angle boundaries in a periodic bicrystal of 80 to 112. The learned potential PET-OMat (or PET-MAD, for Ti, and for O and F in Co, Mo and W) picks up to four sites at each, and DFT relaxes them. The boundaries' widths, the harmonic vibrations and the thermal expansion come from such a potential. White and Coghlan's isotherm combines the sites. Each energy is corrected, from DFT's stress, for the strain that the cell would release if the grain could swell or the boundary widen. The boundary's stiffness is the potential's.", "check_against_measurements": {"summary": "No usable free energy of one solute was found measured in any of these metals, so the checks are on others. On fourteen pairs in Cu, Ni, Al, Pt and Nb, the change between two solutes was 0.28 eV off, against 0.46 for predicting no change, and on ten in Fe it was 0.55 against 0.35, mostly since P and S were 1.1 and 0.7 eV too strong, with nearly every large change in the right direction. The measured values were about 0.6 of ours, so the error grows with the strength. Four pairs in hcp metals were checked, which is too few for a verdict. Ca and Y in Mg (−0.37 and −0.25 eV) were near the −0.32 and −0.27 that we derived from single boundaries' profiles (Mouhib 2024, whose own value from the peak is about −0.16, and Robson 2016). Co and Cr in Zr were too strong by 1.2 and 0.5 eV, against tracer diffusion's −0.07 and 0 (Corvalán Moya 2007), and the cause is unchecked. In an as-grown Ru film, which needn't be at equilibrium, one impurity that segregates in our calculation wasn't enriched at the boundaries (Wang and co-workers). Nothing checks the deepest site or the added volume, and the clean boundaries' energies, which the reports print, failed a check against hot metals, by threefold in W and Mo.", "properties": {"free energy of segregation to the boundaries": {"bar": "unchecked", "least_change_taken_as_resolved": "0.7 eV"}}, "failed": {"a clean boundary's energy": "an error in a change of 0.60 in the logarithm, against a bar of 0.30 and 0.50 for predicting no change"}}, "limits": "Three ordered boundaries stand for a polycrystal's. The sites fill independently, so solutes neither attract nor repel one another, beyond their own images 5 to 10 Å away. Whether the solute would dissolve or precipitate isn't tested. A site is set aside if the boundary rebuilds around it and stays so without the solute. In the small cell one grain can slide about 1 Å towards a solute. Such sites are kept, and their number is rough. A solute with no preference comes out near −0.05 eV, since the sites that are counted can make several monolayers. The boundaries in Ti, hcp Co and Au include twins or other boundaries of low energy, since some that are more general rebuild in the potential. r²SCAN in the DFT code gives hcp Co a fault of −75 mJ/m², against a measured 27 (Korner 1983), and magnetises Pd, which is held nonmagnetic here. The causes are unchecked. A solute with spin starts from one state in each cell, and no lower one is sought. In test cells of non-magnetic metals, of which only Cu's had a grain boundary, other starts lowered none by more than 0.13 eV, except Co in Au (0.7 eV). At the twist boundaries of Ti and hcp Co, the k-mesh lacks some of the cell's symmetry along its long axis, which the DFT code may warn of. The effect wasn't measured.", "values": [{"property": "volume that one dissolved atom adds", "value": 8.37, "unit": "Å³"}, {"property": "free energy of segregation to the boundaries", "value": -1.007, "unit": "eV"}, {"property": "segregation energy at the deepest site that was calculated", "value": -1.363, "unit": "eV"}], "free_energy_of_segregation_eV_by_kelvin": {"400": -1.007, "500": -0.994, "600": -0.982, "700": -0.971, "800": -0.964, "900": -0.96}, "report": "Ru is hcp here, with a = 2.704 Å, c = 4.262 Å and a bulk modulus of 339 GPa.\nIn the grain, Pb (in place of one Ru, 12 neighbours at 2.74–2.78 Å and the next at 3.78) changes the volume by +8.37 Å³, or +62% of one Ru atom's. The learned potential PET-OMat relaxed that cell, and r²SCAN relaxed it further.\nThe energy to move one Pb from the grain to each site, without vibrations, so that a negative one attracts it. The learned potential PET-OMat picked and first relaxed these sites, and r²SCAN in the DFT code relaxed them further wherever its forces asked for that. A site's number names a place in that clean boundary, and is the same for every solute in this metal. Its count can take in other sites that are nearly alike.\n  Σ7(21-30) tilt, clean 1.90 J/m² at 0 K:\n    -1.36 eV, counted as 6.6 sites/nm² (in place of one Ru, 0.2 Å from site 2, 10 neighbours at 2.66–2.92 Å and the next at 3.47)\n    -0.63 eV, counted as 6.6 sites/nm² (in place of one Ru, 0.2 Å from site 3, 9 neighbours at 2.53–2.83 Å and the next at 3.22)\n  (11-22) twin, clean 0.77 J/m² at 0 K:\n    -0.62 eV, counted as 8.5 sites/nm² (in place of one Ru, 0.1 Å from site 3, with like sites only 2.65 Å apart, 12 neighbours at 2.70–2.84 Å and the next at 3.72)\n    -0.36 eV, counted as 16.9 sites/nm² (in place of one Ru, 0.0 Å from site 1, with like sites only 2.50 Å apart, 11 neighbours at 2.62–2.84 Å and the next at 3.63)\n    -0.14 eV, counted as 16.9 sites/nm² (in place of one Ru, 0.0 Å from site 2, with like sites only 2.65 Å apart, 12 neighbours at 2.72–2.82 Å and the next at 3.71)\n  Σ7(0001) twist, clean 1.19 J/m² at 0 K:\n    -1.06 eV, counted as 13.5 sites/nm² (in place of one Ru, with the grains slid, 10 neighbours at 2.56–2.83 Å and the next at 3.25)\n    Sites set aside, since the metal stayed rebuilt in the potential once the solute was gone: 1.\nTo the three boundaries together, at 400 K and a quarter of a monolayer, the free energy of segregation is -1.01 eV. It would be -1.04 without the vibrations and thermal expansion, which are the learned potential's, on the structures that it relaxed.", "cells": [{"cell": "clean grain", "k_mesh": [5, 5, 5], "energy_eV": -565507.420461315, "stress_GPa": [[-0.1759, 0.0, -0.0], [0.0, -0.1759, -0.0], [-0.0, -0.0, -0.1115]], "total_site_moment_bohr_magnetons": 0.0, "start_made_by": "the ideal lattice", "start_angstrom": {"symbols": ["Ru", "Ru", "Ru", "Ru", "Ru", "Ru", "Ru", "Ru", "Ru", "Ru", "Ru", "Ru", "Ru", "Ru", "Ru", "Ru", "Ru", "Ru", "Ru", "Ru", "Ru", "Ru", "Ru", "Ru", "Ru", "Ru", "Ru", "Ru", "Ru", "Ru", "Ru", "Ru", "Ru", "Ru", "Ru", "Ru", "Ru", "Ru", "Ru", "Ru", "Ru", "Ru", "Ru", "Ru", "Ru", "Ru", "Ru", "Ru", "Ru", "Ru", "Ru", "Ru", "Ru", "Ru", "Ru", "Ru", "Ru", "Ru", "Ru", "Ru", "Ru", "Ru", "Ru", "Ru", "Ru", "Ru", "Ru", "Ru", "Ru", "Ru", "Ru", "Ru", "Ru", "Ru", "Ru", "Ru", "Ru", "Ru", "Ru", "Ru", "Ru", "Ru", "Ru", "Ru", "Ru", "Ru", "Ru", "Ru", "Ru", "Ru", "Ru", "Ru", "Ru", "Ru", "Ru", "Ru"], "cell": [[10.8148, 0.0, 0.0], [-5.4074, 9.365892, 0.0], [0.0, 0.0, 12.7848]], "positions": [[0.0, 0.0, 0.0], [0.0, 1.560982, 2.1308], [0.0, 0.0, 4.2616], [0.0, 1.560982, 6.3924], [0.0, 0.0, 8.5232], [0.0, 1.560982, 10.654], [-1.35185, 2.341473, 0.0], [-1.35185, 3.902455, 2.1308], [-1.35185, 2.341473, 4.2616], [-1.35185, 3.902455, 6.3924], [-1.35185, 2.341473, 8.5232], [-1.35185, 3.902455, 10.654], [-2.7037, 4.682946, 0.0], [-2.7037, 6.243928, 2.1308], [-2.7037, 4.682946, 4.2616], [-2.7037, 6.243928, 6.3924], [-2.7037, 4.682946, 8.5232], [-2.7037, 6.243928, 10.654], [-4.05555, 7.024419, 0.0], [-4.05555, 8.585401, 2.1308], [-4.05555, 7.024419, 4.2616], [-4.05555, 8.585401, 6.3924], [-4.05555, 7.024419, 8.5232], [-4.05555, 8.585401, 10.654], [2.7037, 0.0, 0.0], [2.7037, 1.560982, 2.1308], [2.7037, 0.0, 4.2616], [2.7037, 1.560982, 6.3924], [2.7037, 0.0, 8.5232], [2.7037, 1.560982, 10.654], [1.35185, 2.341473, 0.0], [1.35185, 3.902455, 2.1308], [1.35185, 2.341473, 4.2616], [1.35185, 3.902455, 6.3924], [1.35185, 2.341473, 8.5232], [1.35185, 3.902455, 10.654], [0.0, 4.682946, 0.0], [0.0, 6.243928, 2.1308], [0.0, 4.682946, 4.2616], [0.0, 6.243928, 6.3924], [0.0, 4.682946, 8.5232], [0.0, 6.243928, 10.654], [-1.35185, 7.024419, 0.0], [-1.35185, 8.585401, 2.1308], [-1.35185, 7.024419, 4.2616], [-1.35185, 8.585401, 6.3924], [-1.35185, 7.024419, 8.5232], [-1.35185, 8.585401, 10.654], [5.4074, 0.0, 0.0], [5.4074, 1.560982, 2.1308], [5.4074, 0.0, 4.2616], [5.4074, 1.560982, 6.3924], [5.4074, 0.0, 8.5232], [5.4074, 1.560982, 10.654], [4.05555, 2.341473, 0.0], [4.05555, 3.902455, 2.1308], [4.05555, 2.341473, 4.2616], [4.05555, 3.902455, 6.3924], [4.05555, 2.341473, 8.5232], [4.05555, 3.902455, 10.654], [2.7037, 4.682946, 0.0], [2.7037, 6.243928, 2.1308], [2.7037, 4.682946, 4.2616], [2.7037, 6.243928, 6.3924], [2.7037, 4.682946, 8.5232], [2.7037, 6.243928, 10.654], [1.35185, 7.024419, 0.0], [1.35185, 8.585401, 2.1308], [1.35185, 7.024419, 4.2616], [1.35185, 8.585401, 6.3924], [1.35185, 7.024419, 8.5232], [1.35185, 8.585401, 10.654], [8.1111, 0.0, 0.0], [8.1111, 1.560982, 2.1308], [8.1111, 0.0, 4.2616], [8.1111, 1.560982, 6.3924], [8.1111, 0.0, 8.5232], [8.1111, 1.560982, 10.654], [6.75925, 2.341473, 0.0], [6.75925, 3.902455, 2.1308], [6.75925, 2.341473, 4.2616], [6.75925, 3.902455, 6.3924], [6.75925, 2.341473, 8.5232], [6.75925, 3.902455, 10.654], [5.4074, 4.682946, 0.0], [5.4074, 6.243928, 2.1308], [5.4074, 4.682946, 4.2616], [5.4074, 6.243928, 6.3924], [5.4074, 4.682946, 8.5232], [5.4074, 6.243928, 10.654], [4.05555, 7.024419, 0.0], [4.05555, 8.585401, 2.1308], [4.05555, 7.024419, 4.2616], [4.05555, 8.585401, 6.3924], [4.05555, 7.024419, 8.5232], [4.05555, 8.585401, 10.654]]}, "relaxed_by_dft_angstrom": {"symbols": ["Ru", "Ru", "Ru", "Ru", "Ru", "Ru", "Ru", "Ru", "Ru", "Ru", "Ru", "Ru", "Ru", "Ru", "Ru", "Ru", "Ru", "Ru", "Ru", "Ru", "Ru", "Ru", "Ru", "Ru", "Ru", "Ru", "Ru", "Ru", "Ru", "Ru", "Ru", "Ru", "Ru", "Ru", "Ru", "Ru", "Ru", "Ru", "Ru", "Ru", "Ru", "Ru", "Ru", "Ru", "Ru", "Ru", "Ru", "Ru", "Ru", "Ru", "Ru", "Ru", "Ru", "Ru", "Ru", "Ru", "Ru", "Ru", "Ru", "Ru", "Ru", "Ru", "Ru", "Ru", "Ru", "Ru", "Ru", "Ru", "Ru", "Ru", "Ru", "Ru", "Ru", "Ru", "Ru", "Ru", "Ru", "Ru", "Ru", "Ru", "Ru", "Ru", "Ru", "Ru", "Ru", "Ru", "Ru", "Ru", "Ru", "Ru", "Ru", "Ru", "Ru", "Ru", "Ru", "Ru"], "cell": [[10.8148, 0.0, 0.0], [-5.4074, 9.365892, 0.0], [0.0, 0.0, 12.7848]], "positions": [[-0.0, -0.0, -0.0], [0.0, 1.560982, 2.1308], [-0.0, -0.0, 4.2616], [0.0, 1.560982, 6.3924], [-0.0, -0.0, 8.5232], [0.0, 1.560982, 10.654], [-1.35185, 2.341473, -0.0], [-1.35185, 3.902455, 2.1308], [-1.35185, 2.341473, 4.2616], [-1.35185, 3.902455, 6.3924], [-1.35185, 2.341473, 8.5232], [-1.35185, 3.902455, 10.654], [-2.7037, 4.682946, -0.0], [-2.7037, 6.243928, 2.1308], [-2.7037, 4.682946, 4.2616], [-2.7037, 6.243928, 6.3924], [-2.7037, 4.682946, 8.5232], [-2.7037, 6.243928, 10.654], [-4.05555, 7.024419, -0.0], [-4.05555, 8.585401, 2.1308], [-4.05555, 7.024419, 4.2616], [-4.05555, 8.585401, 6.3924], [-4.05555, 7.024419, 8.5232], [-4.05555, 8.585401, 10.654], [2.7037, -0.0, -0.0], [2.7037, 1.560982, 2.1308], [2.7037, -0.0, 4.2616], [2.7037, 1.560982, 6.3924], [2.7037, -0.0, 8.5232], [2.7037, 1.560982, 10.654], [1.35185, 2.341473, -0.0], [1.35185, 3.902455, 2.1308], [1.35185, 2.341473, 4.2616], [1.35185, 3.902455, 6.3924], [1.35185, 2.341473, 8.5232], [1.35185, 3.902455, 10.654], [-0.0, 4.682946, -0.0], [0.0, 6.243928, 2.1308], [-0.0, 4.682946, 4.2616], [0.0, 6.243928, 6.3924], [-0.0, 4.682946, 8.5232], [0.0, 6.243928, 10.654], [-1.35185, 7.024419, -0.0], [-1.35185, 8.585401, 2.1308], [-1.35185, 7.024419, 4.2616], [-1.35185, 8.585401, 6.3924], [-1.35185, 7.024419, 8.5232], [-1.35185, 8.585401, 10.654], [5.4074, -0.0, -0.0], [5.4074, 1.560982, 2.1308], [5.4074, -0.0, 4.2616], [5.4074, 1.560982, 6.3924], [5.4074, -0.0, 8.5232], [5.4074, 1.560982, 10.654], [4.05555, 2.341473, -0.0], [4.05555, 3.902455, 2.1308], [4.05555, 2.341473, 4.2616], [4.05555, 3.902455, 6.3924], [4.05555, 2.341473, 8.5232], [4.05555, 3.902455, 10.654], [2.7037, 4.682946, -0.0], [2.7037, 6.243928, 2.1308], [2.7037, 4.682946, 4.2616], [2.7037, 6.243928, 6.3924], [2.7037, 4.682946, 8.5232], [2.7037, 6.243928, 10.654], [1.35185, 7.024419, -0.0], [1.35185, 8.585401, 2.1308], [1.35185, 7.024419, 4.2616], [1.35185, 8.585401, 6.3924], [1.35185, 7.024419, 8.5232], [1.35185, 8.585401, 10.654], [8.1111, -0.0, -0.0], [8.1111, 1.560982, 2.1308], [8.1111, -0.0, 4.2616], [8.1111, 1.560982, 6.3924], [8.1111, -0.0, 8.5232], [8.1111, 1.560982, 10.654], [6.75925, 2.341473, -0.0], [6.75925, 3.902455, 2.1308], [6.75925, 2.341473, 4.2616], [6.75925, 3.902455, 6.3924], [6.75925, 2.341473, 8.5232], [6.75925, 3.902455, 10.654], [5.4074, 4.682946, -0.0], [5.4074, 6.243928, 2.1308], [5.4074, 4.682946, 4.2616], [5.4074, 6.243928, 6.3924], [5.4074, 4.682946, 8.5232], [5.4074, 6.243928, 10.654], [4.05555, 7.024419, -0.0], [4.05555, 8.585401, 2.1308], [4.05555, 7.024419, 4.2616], [4.05555, 8.585401, 6.3924], [4.05555, 7.024419, 8.5232], [4.05555, 8.585401, 10.654]]}}, {"cell": "grain with one Pb", "site": "in place of one Ru, 12 neighbours at 2.74–2.78 Å and the next at 3.78", "energy_from_the_grain_eV": 0.0, "k_mesh": [5, 5, 5], "energy_eV": -571535.214814994, "stress_GPa": [[-2.1286, -0.0, -0.0], [-0.0, -2.1286, -0.0], [-0.0, -0.0, -2.7775]], "total_site_moment_bohr_magnetons": 0.0, "start_made_by": "relaxation in the learned potential PET-OMat", "start_angstrom": {"symbols": ["Pb", "Ru", "Ru", "Ru", "Ru", "Ru", "Ru", "Ru", "Ru", "Ru", "Ru", "Ru", "Ru", "Ru", "Ru", "Ru", "Ru", "Ru", "Ru", "Ru", "Ru", "Ru", "Ru", "Ru", "Ru", "Ru", "Ru", "Ru", "Ru", "Ru", "Ru", "Ru", "Ru", "Ru", "Ru", "Ru", "Ru", "Ru", "Ru", "Ru", "Ru", "Ru", "Ru", "Ru", "Ru", "Ru", "Ru", "Ru", "Ru", "Ru", "Ru", "Ru", "Ru", "Ru", "Ru", "Ru", "Ru", "Ru", "Ru", "Ru", "Ru", "Ru", "Ru", "Ru", "Ru", "Ru", "Ru", "Ru", "Ru", "Ru", "Ru", "Ru", "Ru", "Ru", "Ru", "Ru", "Ru", "Ru", "Ru", "Ru", "Ru", "Ru", "Ru", "Ru", "Ru", "Ru", "Ru", "Ru", "Ru", "Ru", "Ru", "Ru", "Ru", "Ru", "Ru", "Ru"], "cell": [[10.8148, 0.0, 0.0], [-5.4074, 9.365892, 0.0], [0.0, 0.0, 12.7848]], "positions": [[0.000944, 0.003896, 0.004883], [0.000944, 1.613433, 2.217274], [0.000944, 0.003896, 4.265008], [0.000944, 1.563058, 6.397283], [0.000944, 0.003896, 8.529558], [0.000944, 1.613433, 10.577292], [-1.400367, 2.409235, 0.004883], [-1.353664, 3.910758, 2.149778], [-1.361063, 2.353059, 4.284603], [-1.350948, 3.911657, 6.397283], [-1.361063, 2.353059, 8.509963], [-1.353664, 3.910758, 10.644788], [-2.691856, 4.693136, 0.004883], [-2.700318, 6.243233, 2.149778], [-2.703523, 4.6864, 4.270995], [-2.698182, 6.245135, 6.397283], [-2.703523, 4.6864, 8.523571], [-2.700318, 6.243233, 10.644788], [-4.024027, 6.953548, 0.004883], [-4.012556, 8.56502, 2.217274], [-4.053025, 7.015675, 4.284603], [-4.056182, 8.590208, 6.397283], [-4.053025, 7.015675, 8.509963], [-4.012556, 8.56502, 10.577292], [2.784684, 0.014798, 0.004883], [2.703868, 1.56443, 2.142502], [2.716382, 0.008848, 4.284603], [2.707097, 1.566295, 6.397283], [2.716382, 0.008848, 8.509963], [2.703868, 1.56443, 10.652064], [1.402255, 2.409235, 0.004883], [1.355552, 3.910758, 2.149778], [1.362951, 2.353059, 4.284603], [1.352836, 3.911657, 6.397283], [1.362951, 2.353059, 8.509963], [1.355552, 3.910758, 10.644788], [0.000944, 4.680163, 0.004883], [0.000944, 6.247824, 2.135957], [0.000944, 4.691388, 4.268894], [0.000944, 6.247824, 6.397283], [0.000944, 4.691388, 8.525672], [0.000944, 6.247824, 10.658609], [-1.356691, 7.031655, 0.004883], [-1.345711, 8.589482, 2.149778], [-1.34697, 7.026043, 4.268894], [-1.34629, 8.586681, 6.397283], [-1.34697, 7.026043, 8.525672], [-1.345711, 8.589482, 10.644788], [5.408344, -0.00869, 0.004883], [5.408344, 1.566024, 2.140448], [5.408344, 0.004782, 4.270995], [5.408344, 1.567668, 6.397283], [5.408344, 0.004782, 8.523571], [5.408344, 1.566024, 10.654118], [4.055855, 2.345001, 0.004883], [4.057486, 3.905779, 2.140448], [4.055618, 2.344864, 4.267697], [4.05891, 3.904957, 6.397283], [4.055618, 2.344864, 8.526869], [4.057486, 3.905779, 10.654118], [2.693744, 4.693136, 0.004883], [2.702206, 6.243233, 2.149778], [2.705411, 4.6864, 4.270995], [2.70007, 6.245135, 6.397283], [2.705411, 4.6864, 8.523571], [2.702206, 6.243233, 10.644788], [1.358579, 7.031655, 0.004883], [1.347599, 8.589482, 2.149778], [1.348858, 7.026043, 4.268894], [1.348178, 8.586681, 6.397283], [1.348858, 7.026043, 8.525672], [1.347599, 8.589482, 10.644788], [8.032004, 0.014798, 0.004883], [8.11282, 1.56443, 2.142502], [8.100306, 0.008848, 4.284603], [8.109591, 1.566295, 6.397283], [8.100306, 0.008848, 8.509963], [8.11282, 1.56443, 10.652064], [6.760833, 2.345001, 0.004883], [6.759202, 3.905779, 2.140448], [6.76107, 2.344864, 4.267697], [6.757778, 3.904957, 6.397283], [6.76107, 2.344864, 8.526869], [6.759202, 3.905779, 10.654118], [5.408344, 4.68758, 0.004883], [5.408344, 6.248721, 2.142502], [5.408344, 4.687854, 4.267697], [5.408344, 6.244992, 6.397283], [5.408344, 4.687854, 8.526869], [5.408344, 6.248721, 10.652064], [4.025915, 6.953548, 0.004883], [4.014444, 8.56502, 2.217274], [4.054913, 7.015675, 4.284603], [4.05807, 8.590208, 6.397283], [4.054913, 7.015675, 8.509963], [4.014444, 8.56502, 10.577292]]}, "relaxed_by_dft_angstrom": {"symbols": ["Pb", "Ru", "Ru", "Ru", "Ru", "Ru", "Ru", "Ru", "Ru", "Ru", "Ru", "Ru", "Ru", "Ru", "Ru", "Ru", "Ru", "Ru", "Ru", "Ru", "Ru", "Ru", "Ru", "Ru", "Ru", "Ru", "Ru", "Ru", "Ru", "Ru", "Ru", "Ru", "Ru", "Ru", "Ru", "Ru", "Ru", "Ru", "Ru", "Ru", "Ru", "Ru", "Ru", "Ru", "Ru", "Ru", "Ru", "Ru", "Ru", "Ru", "Ru", "Ru", "Ru", "Ru", "Ru", "Ru", "Ru", "Ru", "Ru", "Ru", "Ru", "Ru", "Ru", "Ru", "Ru", "Ru", "Ru", "Ru", "Ru", "Ru", "Ru", "Ru", "Ru", "Ru", "Ru", "Ru", "Ru", "Ru", "Ru", "Ru", "Ru", "Ru", "Ru", "Ru", "Ru", "Ru", "Ru", "Ru", "Ru", "Ru", "Ru", "Ru", "Ru", "Ru", "Ru", "Ru"], "cell": [[10.8148, 0.0, 0.0], [-5.4074, 9.365892, 0.0], [0.0, 0.0, 12.7848]], "positions": [[0.000944, 0.003896, 0.004883], [0.000944, 1.612497, 2.221253], [0.000944, 0.003896, 4.273163], [0.000944, 1.567282, 6.397283], [0.000944, 0.003896, 8.521403], [0.000944, 1.612497, 10.573313], [-1.397023, 2.408885, 0.004883], [-1.354573, 3.908924, 2.148558], [-1.363162, 2.354857, 4.282979], [-1.352511, 3.911333, 6.397283], [-1.363162, 2.354857, 8.511587], [-1.354573, 3.908924, 10.646008], [-2.694507, 4.691605, 0.004883], [-2.702362, 6.243363, 2.148558], [-2.704055, 4.686093, 4.271392], [-2.699245, 6.243944, 6.397283], [-2.704055, 4.686093, 8.523174], [-2.702362, 6.243363, 10.646008], [-4.022658, 6.95662, 0.004883], [-4.013367, 8.565488, 2.221253], [-4.052518, 7.012957, 4.282979], [-4.052525, 8.588096, 6.397283], [-4.052518, 7.012957, 8.511587], [-4.013367, 8.565488, 10.573313], [2.782708, 0.012077, 0.004883], [2.704105, 1.564568, 2.141049], [2.718989, 0.009767, 4.282979], [2.707385, 1.566461, 6.397283], [2.718989, 0.009767, 8.511587], [2.704105, 1.564568, 10.653517], [1.398911, 2.408885, 0.004883], [1.356461, 3.908924, 2.148558], [1.36505, 2.354857, 4.282979], [1.354399, 3.911333, 6.397283], [1.36505, 2.354857, 8.511587], [1.356461, 3.908924, 10.646008], [0.000944, 4.675733, 0.004883], [0.000944, 6.247824, 2.134386], [0.000944, 4.689444, 4.26499], [0.000944, 6.247824, 6.397283], [0.000944, 4.689444, 8.529576], [0.000944, 6.247824, 10.66018], [-1.360527, 7.03387, 0.004883], [-1.346845, 8.591187, 2.148558], [-1.348653, 7.027015, 4.26499], [-1.34579, 8.588197, 6.397283], [-1.348653, 7.027015, 8.529576], [-1.346845, 8.591187, 10.646008], [5.408344, -0.005629, 0.004883], [5.408344, 1.564873, 2.138327], [5.408344, 0.005396, 4.271392], [5.408344, 1.567579, 6.397283], [5.408344, 0.005396, 8.523174], [5.408344, 1.564873, 10.656239], [4.051545, 2.342512, 0.004883], [4.056489, 3.906354, 2.138327], [4.054107, 2.343991, 4.26467], [4.058833, 3.905001, 6.397283], [4.054107, 2.343991, 8.529896], [4.056489, 3.906354, 10.656239], [2.696395, 4.691605, 0.004883], [2.70425, 6.243363, 2.148558], [2.705943, 4.686093, 4.271392], [2.701133, 6.243944, 6.397283], [2.705943, 4.686093, 8.523174], [2.70425, 6.243363, 10.646008], [1.362415, 7.03387, 0.004883], [1.348733, 8.591187, 2.148558], [1.350541, 7.027015, 4.26499], [1.347678, 8.588197, 6.397283], [1.350541, 7.027015, 8.529576], [1.348733, 8.591187, 10.646008], [8.03398, 0.012077, 0.004883], [8.112583, 1.564568, 2.141049], [8.097699, 0.009767, 4.282979], [8.109303, 1.566461, 6.397283], [8.097699, 0.009767, 8.511587], [8.112583, 1.564568, 10.653517], [6.765143, 2.342512, 0.004883], [6.760199, 3.906354, 2.138327], [6.762581, 2.343991, 4.26467], [6.757855, 3.905001, 6.397283], [6.762581, 2.343991, 8.529896], [6.760199, 3.906354, 10.656239], [5.408344, 4.692557, 0.004883], [5.408344, 6.248446, 2.141049], [5.408344, 4.689599, 4.26467], [5.408344, 6.24466, 6.397283], [5.408344, 4.689599, 8.529896], [5.408344, 6.248446, 10.653517], [4.024546, 6.95662, 0.004883], [4.015255, 8.565488, 2.221253], [4.054406, 7.012957, 4.282979], [4.054413, 8.588096, 6.397283], [4.054406, 7.012957, 8.511587], [4.015255, 8.565488, 10.573313]]}}, {"cell": "clean Σ7(21-30) tilt boundary", "k_mesh": [4, 5, 2], "energy_eV": -518367.3519199305, "stress_GPa": [[-1.9468, 0.0, -0.1943], [0.0, -1.3993, 0.0], [-0.1943, 0.0, 0.2941]], "total_site_moment_bohr_magnetons": 0.0, "start_made_by": "relaxation in the learned potential PET-OMat", "start_angstrom": {"symbols": ["Ru", "Ru", "Ru", "Ru", "Ru", "Ru", "Ru", "Ru", "Ru", "Ru", "Ru", "Ru", "Ru", "Ru", "Ru", "Ru", "Ru", "Ru", "Ru", "Ru", "Ru", "Ru", "Ru", "Ru", "Ru", "Ru", "Ru", "Ru", "Ru", "Ru", "Ru", "Ru", "Ru", "Ru", "Ru", "Ru", "Ru", "Ru", "Ru", "Ru", "Ru", "Ru", "Ru", "Ru", "Ru", "Ru", "Ru", "Ru", "Ru", "Ru", "Ru", "Ru", "Ru", "Ru", "Ru", "Ru", "Ru", "Ru", "Ru", "Ru", "Ru", "Ru", "Ru", "Ru", "Ru", "Ru", "Ru", "Ru", "Ru", "Ru", "Ru", "Ru", "Ru", "Ru", "Ru", "Ru", "Ru", "Ru", "Ru", "Ru", "Ru", "Ru", "Ru", "Ru", "Ru", "Ru", "Ru", "Ru"], "cell": [[8.5232, 0.0, 0.0], [0.0, 7.153318, 0.0], [1.70464, 0.0, 19.963102]], "positions": [[2.776011, 2.467743, 15.39918], [4.81435, 0.773659, 15.719902], [2.808859, 4.809463, 16.422258], [4.910156, 3.308868, 16.615351], [2.728512, 0.270566, 17.133561], [4.891483, 5.930057, 17.470215], [2.756211, 2.788362, 18.078582], [4.881137, 1.284975, 18.338855], [2.767071, 5.379304, 18.95498], [4.892705, 3.832356, 19.229319], [2.755168, 0.773532, 19.828741], [3.191268, 6.391709, 0.158224], [1.053731, 3.332886, 0.757645], [3.179365, 1.785938, 1.031984], [1.065299, 5.880266, 1.648109], [3.190225, 4.376879, 1.908382], [1.054953, 1.235184, 2.516749], [3.217925, 6.894676, 2.853404], [1.03628, 3.856374, 3.371614], [3.137577, 2.355778, 3.564706], [1.132086, 6.391582, 4.267062], [3.170425, 4.697498, 4.587784], [1.891945, 6.044402, 14.569336], [4.115206, 4.350318, 14.248614], [1.859097, 1.232805, 13.546257], [4.0194, 6.885527, 13.353165], [1.939445, 3.847225, 12.834955], [4.038073, 2.353398, 12.4983], [1.911745, 6.365021, 11.889934], [4.048419, 4.861634, 11.62966], [1.900885, 1.802645, 11.013536], [4.036851, 0.255697, 10.739197], [1.912788, 4.350191, 10.139775], [4.033648, 2.81505, 9.847189], [1.909585, 6.909545, 9.247768], [4.045551, 5.362597, 8.973429], [1.898017, 2.303607, 8.357304], [4.034691, 0.800221, 8.097031], [1.908363, 4.811843, 7.488664], [4.006992, 3.318017, 7.15201], [1.927036, 0.279715, 6.6338], [4.087339, 5.932437, 6.440707], [1.83123, 2.814923, 5.738351], [4.054491, 1.120839, 5.417629], [7.037611, 2.467743, 15.39918], [9.07595, 0.773659, 15.719902], [7.070459, 4.809463, 16.422258], [9.171756, 3.308868, 16.615351], [6.990112, 0.270566, 17.133561], [9.153083, 5.930057, 17.470215], [7.017811, 2.788362, 18.078582], [9.142737, 1.284975, 18.338855], [7.028671, 5.379304, 18.95498], [9.154305, 3.832356, 19.229319], [7.016768, 0.773532, 19.828741], [7.452868, 6.391709, 0.158224], [5.315331, 3.332886, 0.757645], [7.440965, 1.785938, 1.031984], [5.326899, 5.880266, 1.648109], [7.451825, 4.376879, 1.908382], [5.316553, 1.235184, 2.516749], [7.479525, 6.894676, 2.853404], [5.29788, 3.856374, 3.371614], [7.399177, 2.355778, 3.564706], [5.393686, 6.391582, 4.267062], [7.432025, 4.697498, 4.587784], [6.153545, 6.044402, 14.569336], [8.376806, 4.350318, 14.248614], [6.120697, 1.232805, 13.546257], [8.281, 6.885527, 13.353165], [6.201045, 3.847225, 12.834955], [8.299673, 2.353398, 12.4983], [6.173345, 6.365021, 11.889934], [8.310019, 4.861634, 11.62966], [6.162485, 1.802645, 11.013536], [8.298451, 0.255697, 10.739197], [6.174388, 4.350191, 10.139775], [8.295248, 2.81505, 9.847189], [6.171185, 6.909545, 9.247768], [8.307151, 5.362597, 8.973429], [6.159617, 2.303607, 8.357304], [8.296291, 0.800221, 8.097031], [6.169963, 4.811843, 7.488664], [8.268592, 3.318017, 7.15201], [6.188636, 0.279715, 6.6338], [8.348939, 5.932437, 6.440707], [6.09283, 2.814923, 5.738351], [8.316091, 1.120839, 5.417629]]}, "relaxed_by_dft_angstrom": {"symbols": ["Ru", "Ru", "Ru", "Ru", "Ru", "Ru", "Ru", "Ru", "Ru", "Ru", "Ru", "Ru", "Ru", "Ru", "Ru", "Ru", "Ru", "Ru", "Ru", "Ru", "Ru", "Ru", "Ru", "Ru", "Ru", "Ru", "Ru", "Ru", "Ru", "Ru", "Ru", "Ru", "Ru", "Ru", "Ru", "Ru", "Ru", "Ru", "Ru", "Ru", "Ru", "Ru", "Ru", "Ru", "Ru", "Ru", "Ru", "Ru", "Ru", "Ru", "Ru", "Ru", "Ru", "Ru", "Ru", "Ru", "Ru", "Ru", "Ru", "Ru", "Ru", "Ru", "Ru", "Ru", "Ru", "Ru", "Ru", "Ru", "Ru", "Ru", "Ru", "Ru", "Ru", "Ru", "Ru", "Ru", "Ru", "Ru", "Ru", "Ru", "Ru", "Ru", "Ru", "Ru", "Ru", "Ru", "Ru", "Ru"], "cell": [[8.5232, 0.0, 0.0], [0.0, 7.153318, 0.0], [1.70464, 0.0, 19.963102]], "positions": [[2.792939, 2.470579, 15.385663], [4.820038, 0.774963, 15.722525], [2.79721, 4.809615, 16.422747], [4.915034, 3.316141, 16.624051], [2.727698, 0.266132, 17.116726], [4.895806, 5.927528, 17.459346], [2.752251, 2.7919, 18.072593], [4.882865, 1.288611, 18.333454], [2.772863, 5.387952, 18.953972], [4.893718, 3.840813, 19.221853], [2.755332, 0.76991, 19.826138], [3.191104, 6.395331, 0.160826], [1.052719, 3.324428, 0.765111], [3.173573, 1.777289, 1.032992], [1.063571, 5.87663, 1.65351], [3.194185, 4.373341, 1.914371], [1.05063, 1.237713, 2.527618], [3.218738, 6.89911, 2.870238], [1.031402, 3.849101, 3.362913], [3.149226, 2.355627, 3.564217], [1.126398, 6.390279, 4.264439], [3.153497, 4.694662, 4.601301], [1.875017, 6.047238, 14.582852], [4.109518, 4.351622, 14.24599], [1.870746, 1.232956, 13.545768], [4.014522, 6.8928, 13.344464], [1.940258, 3.842791, 12.851789], [4.03375, 2.350869, 12.509169], [1.915705, 6.368559, 11.895922], [4.046691, 4.86527, 11.635061], [1.895093, 1.811293, 11.014543], [4.035839, 0.264154, 10.746662], [1.912624, 4.346569, 10.142377], [4.033812, 2.818672, 9.844587], [1.910598, 6.901087, 9.240302], [4.051343, 5.353948, 8.972421], [1.899745, 2.299971, 8.351903], [4.030731, 0.796682, 8.091042], [1.912686, 4.814372, 7.477795], [4.006178, 3.322451, 7.135175], [1.931914, 0.272442, 6.6425], [4.07569, 5.932286, 6.441196], [1.836918, 2.81362, 5.740974], [4.071419, 1.118003, 5.404112], [7.054539, 2.470579, 15.385663], [9.081638, 0.774963, 15.722525], [7.05881, 4.809615, 16.422747], [9.176634, 3.316141, 16.624051], [6.989298, 0.266132, 17.116726], [9.157406, 5.927528, 17.459346], [7.013851, 2.7919, 18.072593], [9.144465, 1.288611, 18.333454], [7.034463, 5.387952, 18.953972], [9.155318, 3.840813, 19.221853], [7.016932, 0.76991, 19.826138], [7.452704, 6.395331, 0.160826], [5.314319, 3.324428, 0.765111], [7.435173, 1.777289, 1.032992], [5.325171, 5.87663, 1.65351], [7.455785, 4.373341, 1.914371], [5.31223, 1.237713, 2.527618], [7.480338, 6.89911, 2.870238], [5.293002, 3.849101, 3.362913], [7.410826, 2.355627, 3.564217], [5.387998, 6.390279, 4.264439], [7.415097, 4.694662, 4.601301], [6.136617, 6.047238, 14.582852], [8.371118, 4.351622, 14.24599], [6.132346, 1.232956, 13.545768], [8.276122, 6.8928, 13.344464], [6.201858, 3.842791, 12.851789], [8.29535, 2.350869, 12.509169], [6.177305, 6.368559, 11.895922], [8.308291, 4.86527, 11.635061], [6.156693, 1.811293, 11.014543], [8.297439, 0.264154, 10.746662], [6.174224, 4.346569, 10.142377], [8.295412, 2.818672, 9.844587], [6.172198, 6.901087, 9.240302], [8.312943, 5.353948, 8.972421], [6.161345, 2.299971, 8.351903], [8.292331, 0.796682, 8.091042], [6.174286, 4.814372, 7.477795], [8.267778, 3.322451, 7.135175], [6.193514, 0.272442, 6.6425], [8.33729, 5.932286, 6.441196], [6.098518, 2.81362, 5.740974], [8.333019, 1.118003, 5.404112]]}}, {"cell": "Σ7(21-30) tilt boundary with one Pb", "site": "in place of one Ru, 0.2 Å from site 2, 10 neighbours at 2.66–2.92 Å and the next at 3.47", "energy_from_the_grain_eV": -1.363, "k_mesh": [4, 5, 2], "energy_eV": -524396.4813989756, "stress_GPa": [[-3.841, -0.137, 0.548], [-0.137, -2.9678, 0.5354], [0.548, 0.5354, -2.7015]], "total_site_moment_bohr_magnetons": 0.0, "start_made_by": "relaxation in the learned potential PET-OMat", "start_angstrom": {"symbols": ["Ru", "Ru", "Ru", "Ru", "Ru", "Ru", "Ru", "Ru", "Ru", "Ru", "Ru", "Ru", "Ru", "Ru", "Ru", "Ru", "Ru", "Ru", "Ru", "Ru", "Ru", "Ru", "Ru", "Ru", "Ru", "Ru", "Ru", "Ru", "Ru", "Ru", "Ru", "Ru", "Ru", "Ru", "Ru", "Ru", "Ru", "Ru", "Ru", "Ru", "Ru", "Ru", "Pb", "Ru", "Ru", "Ru", "Ru", "Ru", "Ru", "Ru", "Ru", "Ru", "Ru", "Ru", "Ru", "Ru", "Ru", "Ru", "Ru", "Ru", "Ru", "Ru", "Ru", "Ru", "Ru", "Ru", "Ru", "Ru", "Ru", "Ru", "Ru", "Ru", "Ru", "Ru", "Ru", "Ru", "Ru", "Ru", "Ru", "Ru", "Ru", "Ru", "Ru", "Ru", "Ru", "Ru", "Ru", "Ru"], "cell": [[8.5232, 0.0, 0.0], [0.0, 7.153318, 0.0], [1.70464, 0.0, 19.963102]], "positions": [[2.81324, 2.484375, 15.374897], [4.83191, 0.801579, 15.725164], [2.827178, 4.826671, 16.423984], [4.940127, 3.338451, 16.611638], [2.750623, 0.289354, 17.110104], [4.925071, 5.954285, 17.444994], [2.780014, 2.816813, 18.0506], [4.913182, 1.318675, 18.319141], [2.804255, 5.421485, 18.936146], [4.928072, 3.870524, 19.197197], [2.791292, 0.805619, 19.808044], [3.225449, 6.433685, 0.140326], [1.088031, 3.35796, 0.724356], [3.215949, 1.816193, 1.010736], [1.098612, 5.920369, 1.618394], [3.23622, 4.410719, 1.861935], [1.097812, 1.276014, 2.490378], [3.24971, 6.93756, 2.863575], [1.057533, 3.915914, 3.252765], [3.27508, 2.392164, 3.5279], [1.120599, 6.438015, 4.250839], [3.217989, 4.835817, 4.523738], [1.846242, 6.037077, 14.608584], [4.101424, 4.357348, 14.25162], [1.857069, 1.2116, 13.563144], [3.990037, 6.880588, 13.370573], [1.921357, 3.822138, 12.884792], [4.010239, 2.331581, 12.548748], [1.891023, 6.347213, 11.929801], [4.020398, 4.84261, 11.664219], [1.866955, 1.800274, 11.039591], [4.007145, 0.242215, 10.780848], [1.883542, 4.313719, 10.178406], [4.01229, 2.789027, 9.881936], [1.876629, 6.852867, 9.280721], [4.031682, 5.330366, 9.021807], [1.871759, 2.241009, 8.451255], [3.990975, 0.756584, 8.112236], [1.889827, 4.853802, 7.570905], [4.014598, 3.296113, 7.207392], [1.880877, 0.175644, 6.672746], [4.072951, 5.867012, 6.466594], [1.698029, 2.786967, 5.655779], [4.063893, 1.059146, 5.387897], [7.074579, 2.48259, 15.377139], [9.094912, 0.801487, 15.725685], [7.087685, 4.825739, 16.42472], [9.201187, 3.338164, 16.610773], [7.012713, 0.288442, 17.108132], [9.185808, 5.95352, 17.442752], [7.042232, 2.815329, 18.053759], [9.174059, 1.318121, 18.321236], [7.065533, 5.419902, 18.938715], [9.186436, 3.870179, 19.196637], [7.050761, 0.800938, 19.807148], [7.484707, 6.430225, 0.13842], [5.353969, 3.353493, 0.736759], [7.473417, 1.812336, 1.012483], [5.361868, 5.916177, 1.630121], [7.480101, 4.410441, 1.865082], [5.368686, 1.264245, 2.491645], [7.513611, 6.931991, 2.840575], [5.34386, 3.894586, 3.331044], [7.455311, 2.386678, 3.558826], [5.429162, 6.432771, 4.264134], [7.444565, 4.724239, 4.557305], [6.107176, 6.038006, 14.609745], [8.362268, 4.356764, 14.252736], [6.117898, 1.213115, 13.564215], [8.25248, 6.879805, 13.372432], [6.183095, 3.820879, 12.883879], [8.274018, 2.330852, 12.550701], [6.152296, 6.344572, 11.931936], [8.28348, 4.842171, 11.664944], [6.127256, 1.788614, 11.049921], [8.268347, 0.242037, 10.785989], [6.142979, 4.316313, 10.188753], [8.257736, 2.784035, 9.883319], [6.13796, 6.876913, 9.285198], [8.269135, 5.32714, 9.020865], [6.115679, 2.24735, 8.397988], [8.259748, 0.758489, 8.127404], [6.132649, 4.792656, 7.537302], [8.167672, 3.29911, 7.239751], [6.138985, 0.217578, 6.704281], [8.290381, 5.857812, 6.47494], [6.07634, 2.82341, 5.74287], [8.159269, 1.017015, 5.436919]]}, "relaxed_by_dft_angstrom": {"symbols": ["Ru", "Ru", "Ru", "Ru", "Ru", "Ru", "Ru", "Ru", "Ru", "Ru", "Ru", "Ru", "Ru", "Ru", "Ru", "Ru", "Ru", "Ru", "Ru", "Ru", "Ru", "Ru", "Ru", "Ru", "Ru", "Ru", "Ru", "Ru", "Ru", "Ru", "Ru", "Ru", "Ru", "Ru", "Ru", "Ru", "Ru", "Ru", "Ru", "Ru", "Ru", "Ru", "Pb", "Ru", "Ru", "Ru", "Ru", "Ru", "Ru", "Ru", "Ru", "Ru", "Ru", "Ru", "Ru", "Ru", "Ru", "Ru", "Ru", "Ru", "Ru", "Ru", "Ru", "Ru", "Ru", "Ru", "Ru", "Ru", "Ru", "Ru", "Ru", "Ru", "Ru", "Ru", "Ru", "Ru", "Ru", "Ru", "Ru", "Ru", "Ru", "Ru", "Ru", "Ru", "Ru", "Ru", "Ru", "Ru"], "cell": [[8.5232, 0.0, 0.0], [0.0, 7.153318, 0.0], [1.70464, 0.0, 19.963102]], "positions": [[2.812537, 2.478892, 15.377096], [4.837154, 0.800579, 15.72502], [2.835192, 4.82324, 16.425183], [4.942409, 3.334128, 16.607622], [2.752735, 0.281959, 17.104749], [4.928233, 5.949164, 17.439625], [2.784842, 2.811717, 18.050451], [4.91692, 1.31197, 18.3151], [2.810048, 5.418689, 18.936246], [4.93245, 3.866117, 19.19782], [2.795862, 0.80233, 19.808118], [3.233184, 6.426923, 0.140002], [1.096718, 3.348794, 0.724228], [3.222708, 1.811958, 1.007612], [1.104461, 5.906038, 1.619694], [3.241648, 4.406933, 1.865329], [1.108994, 1.26242, 2.466867], [3.249627, 6.928057, 2.852317], [1.064378, 3.903837, 3.258699], [3.268767, 2.379579, 3.516951], [1.129377, 6.431174, 4.253278], [3.23171, 4.815251, 4.534846], [1.847734, 6.03561, 14.607363], [4.099948, 4.361676, 14.253032], [1.847791, 1.214686, 13.562329], [3.989688, 6.883495, 13.372889], [1.919868, 3.826221, 12.887131], [4.007225, 2.337726, 12.556845], [1.888091, 6.35156, 11.930508], [4.012476, 4.851165, 11.66428], [1.861135, 1.805364, 11.042048], [4.004192, 0.249505, 10.781852], [1.87903, 4.31803, 10.171947], [4.004651, 2.790651, 9.880129], [1.876581, 6.866315, 9.273772], [4.024574, 5.347854, 9.01956], [1.856584, 2.255464, 8.451283], [3.989582, 0.770428, 8.117297], [1.886911, 4.846919, 7.573913], [4.018906, 3.300858, 7.218299], [1.868453, 0.192581, 6.66062], [4.068455, 5.889548, 6.464021], [1.682371, 2.774798, 5.653068], [4.051564, 1.079533, 5.399743], [7.073183, 2.479319, 15.378745], [9.098387, 0.802296, 15.723866], [7.095027, 4.824221, 16.426632], [9.20226, 3.333539, 16.607938], [7.017703, 0.282822, 17.106411], [9.189469, 5.947382, 17.437287], [7.045512, 2.810723, 18.056318], [9.178521, 1.312156, 18.318203], [7.072101, 5.416088, 18.939825], [9.192685, 3.863394, 19.19579], [7.054276, 0.794682, 19.805702], [7.492723, 6.42353, 0.139956], [5.362077, 3.347127, 0.735524], [7.477372, 1.807324, 1.007941], [5.368056, 5.907421, 1.633239], [7.484195, 4.401365, 1.864793], [5.375448, 1.254979, 2.481395], [7.515272, 6.925579, 2.836218], [5.354457, 3.881184, 3.328839], [7.470838, 2.369235, 3.552522], [5.424561, 6.433167, 4.266911], [7.466337, 4.719699, 4.548935], [6.109553, 6.035737, 14.608375], [8.360899, 4.359869, 14.253395], [6.11194, 1.2153, 13.565326], [8.252602, 6.880972, 13.373514], [6.180577, 3.826618, 12.886293], [8.269376, 2.337464, 12.554435], [6.150277, 6.347468, 11.929402], [8.280013, 4.84924, 11.664256], [6.119917, 1.796593, 11.056001], [8.267813, 0.251885, 10.788787], [6.13707, 4.321828, 10.18743], [8.252765, 2.787433, 9.887379], [6.135312, 6.888474, 9.288726], [8.265768, 5.338157, 9.018937], [6.103538, 2.255601, 8.404348], [8.257986, 0.765073, 8.134994], [6.121773, 4.802914, 7.551649], [8.154774, 3.311438, 7.256556], [6.129861, 0.233411, 6.702843], [8.289295, 5.854679, 6.479897], [6.075274, 2.851747, 5.744359], [8.126289, 1.004502, 5.436946]]}}, {"cell": "Σ7(21-30) tilt boundary with one Pb", "site": "in place of one Ru, 0.2 Å from site 3, 9 neighbours at 2.53–2.83 Å and the next at 3.22", "energy_from_the_grain_eV": -0.634, "k_mesh": [4, 5, 2], "energy_eV": -524395.7307723536, "stress_GPa": [[-4.1147, 0.0332, -0.5652], [0.0332, -3.2232, 0.0178], [-0.5652, 0.0178, -3.0484]], "total_site_moment_bohr_magnetons": 0.0, "start_made_by": "relaxation in the learned potential PET-OMat", "start_angstrom": {"symbols": ["Ru", "Ru", "Ru", "Ru", "Ru", "Ru", "Ru", "Ru", "Ru", "Ru", "Ru", "Ru", "Ru", "Ru", "Ru", "Ru", "Ru", "Ru", "Ru", "Ru", "Ru", "Ru", "Ru", "Ru", "Ru", "Ru", "Ru", "Ru", "Ru", "Ru", "Ru", "Ru", "Ru", "Ru", "Ru", "Ru", "Ru", "Ru", "Ru", "Ru", "Ru", "Ru", "Ru", "Ru", "Ru", "Ru", "Ru", "Ru", "Ru", "Ru", "Ru", "Ru", "Ru", "Ru", "Ru", "Ru", "Ru", "Ru", "Ru", "Ru", "Ru", "Ru", "Ru", "Ru", "Ru", "Pb", "Ru", "Ru", "Ru", "Ru", "Ru", "Ru", "Ru", "Ru", "Ru", "Ru", "Ru", "Ru", "Ru", "Ru", "Ru", "Ru", "Ru", "Ru", "Ru", "Ru", "Ru", "Ru"], "cell": [[8.5232, 0.0, 0.0], [0.0, 7.153318, 0.0], [1.70464, 0.0, 19.963102]], "positions": [[2.78958, 2.478395, 15.382157], [4.807629, 0.784688, 15.712682], [2.784759, 4.803044, 16.421104], [4.904682, 3.312998, 16.615075], [2.712379, 0.265953, 17.098196], [4.881177, 5.929495, 17.431822], [2.733214, 2.785044, 18.057244], [4.86292, 1.284071, 18.31539], [2.752442, 5.392252, 18.932402], [4.870446, 3.844816, 19.192598], [2.73436, 0.763434, 19.800443], [3.164902, 6.386253, 0.143978], [1.036589, 3.323451, 0.734755], [3.145091, 1.784213, 0.995608], [1.030138, 5.862873, 1.635985], [3.155183, 4.362324, 1.88112], [1.031725, 1.254244, 2.487165], [3.176308, 6.909402, 2.790228], [1.053246, 3.830369, 3.341714], [3.125335, 2.329061, 3.581956], [1.167705, 6.455466, 4.246046], [3.150292, 4.706533, 4.580478], [1.881143, 6.056653, 14.597679], [4.120933, 4.360545, 14.264905], [1.885045, 1.229904, 13.55746], [4.025853, 6.892391, 13.362369], [1.957408, 3.843705, 12.884934], [4.049606, 2.353682, 12.539431], [1.935904, 6.366559, 11.921806], [4.067564, 4.862421, 11.664541], [1.917767, 1.813645, 11.045997], [4.060629, 0.264807, 10.7779], [1.943007, 4.344166, 10.185158], [4.061194, 2.817486, 9.878688], [1.938522, 6.903437, 9.282329], [4.07464, 5.359796, 9.013906], [1.940566, 2.298944, 8.394887], [4.060754, 0.792897, 8.135605], [1.963997, 4.807012, 7.543825], [4.047281, 3.327849, 7.172654], [1.976574, 0.293976, 6.687159], [4.091502, 5.931499, 6.452791], [1.859216, 2.837321, 5.78714], [4.055712, 1.161077, 5.461129], [7.051534, 2.477297, 15.38041], [9.072315, 0.784591, 15.714385], [7.04643, 4.802432, 16.420002], [9.167522, 3.314117, 16.615483], [6.972851, 0.26578, 17.09332], [9.143044, 5.929146, 17.430017], [6.994976, 2.784296, 18.053832], [9.125022, 1.283993, 18.313595], [7.011205, 5.390917, 18.927998], [9.135631, 3.840524, 19.204127], [6.989236, 0.763952, 19.794687], [7.427274, 6.386964, 0.13734], [5.279974, 3.326985, 0.721998], [7.411213, 1.78202, 0.993118], [5.291088, 5.852821, 1.634367], [7.430991, 4.34002, 1.828325], [5.264982, 1.253317, 2.458063], [7.43945, 6.971913, 2.760158], [5.210727, 3.808168, 3.299382], [7.363184, 2.264258, 3.563336], [5.247873, 6.480556, 4.210146], [7.341455, 4.846149, 4.613737], [6.141218, 6.056914, 14.596723], [8.381356, 4.362076, 14.267075], [6.143977, 1.229917, 13.555693], [8.287235, 6.892878, 13.363961], [6.217576, 3.843099, 12.880821], [8.311909, 2.353891, 12.544343], [6.196591, 6.365784, 11.921183], [8.329725, 4.863246, 11.671016], [6.178281, 1.813112, 11.045285], [8.319387, 0.268418, 10.783623], [6.194814, 4.343784, 10.180516], [8.320562, 2.820236, 9.886123], [6.197868, 6.893967, 9.27153], [8.339313, 5.345073, 9.035676], [6.187504, 2.288913, 8.38911], [8.318412, 0.805874, 8.13382], [6.193446, 4.807657, 7.548578], [8.311625, 3.330079, 7.239288], [6.205212, 0.26627, 6.672187], [8.443396, 5.981485, 6.572828], [6.146654, 2.709834, 5.755726], [8.379934, 1.142483, 5.462277]]}, "relaxed_by_dft_angstrom": {"symbols": ["Ru", "Ru", "Ru", "Ru", "Ru", "Ru", "Ru", "Ru", "Ru", "Ru", "Ru", "Ru", "Ru", "Ru", "Ru", "Ru", "Ru", "Ru", "Ru", "Ru", "Ru", "Ru", "Ru", "Ru", "Ru", "Ru", "Ru", "Ru", "Ru", "Ru", "Ru", "Ru", "Ru", "Ru", "Ru", "Ru", "Ru", "Ru", "Ru", "Ru", "Ru", "Ru", "Ru", "Ru", "Ru", "Ru", "Ru", "Ru", "Ru", "Ru", "Ru", "Ru", "Ru", "Ru", "Ru", "Ru", "Ru", "Ru", "Ru", "Ru", "Ru", "Ru", "Ru", "Ru", "Ru", "Pb", "Ru", "Ru", "Ru", "Ru", "Ru", "Ru", "Ru", "Ru", "Ru", "Ru", "Ru", "Ru", "Ru", "Ru", "Ru", "Ru", "Ru", "Ru", "Ru", "Ru", "Ru", "Ru"], "cell": [[8.5232, 0.0, 0.0], [0.0, 7.153318, 0.0], [1.70464, 0.0, 19.963102]], "positions": [[2.789026, 2.477031, 15.384121], [4.808978, 0.787522, 15.712056], [2.794154, 4.803688, 16.422043], [4.908782, 3.312744, 16.611062], [2.718148, 0.270366, 17.097495], [4.887597, 5.932448, 17.426835], [2.740226, 2.786078, 18.05951], [4.871786, 1.288187, 18.313254], [2.761391, 5.396055, 18.930554], [4.879132, 3.847078, 19.191841], [2.745748, 0.762419, 19.799844], [3.176552, 6.388854, 0.142006], [1.043231, 3.328235, 0.727955], [3.151767, 1.790212, 0.994754], [1.050219, 5.86321, 1.628567], [3.165395, 4.366412, 1.865804], [1.042607, 1.252642, 2.489012], [3.191252, 6.913788, 2.797068], [1.08989, 3.821376, 3.336325], [3.152805, 2.33151, 3.584468], [1.165765, 6.453465, 4.24806], [3.167739, 4.709181, 4.579415], [1.875025, 6.049663, 14.599666], [4.119225, 4.360067, 14.263774], [1.883446, 1.223188, 13.558234], [4.020607, 6.886137, 13.365196], [1.949486, 3.842344, 12.888913], [4.041348, 2.352597, 12.543544], [1.926946, 6.362786, 11.921068], [4.058845, 4.860443, 11.664312], [1.904008, 1.81076, 11.050208], [4.054321, 0.263309, 10.781992], [1.933032, 4.341292, 10.185649], [4.050257, 2.813603, 9.878679], [1.930065, 6.898025, 9.289295], [4.060422, 5.356019, 9.019481], [1.930155, 2.29624, 8.398562], [4.047769, 0.788712, 8.141696], [1.943568, 4.803511, 7.554489], [4.032835, 3.328902, 7.176403], [1.960276, 0.282032, 6.696479], [4.090055, 5.915356, 6.461406], [1.852831, 2.840015, 5.786461], [4.026015, 1.142738, 5.483394], [7.052728, 2.475591, 15.379721], [9.076609, 0.791013, 15.71313], [7.049786, 4.802684, 16.419712], [9.171794, 3.3158, 16.612184], [6.978934, 0.269753, 17.087274], [9.14961, 5.931579, 17.415624], [7.001691, 2.785228, 18.054483], [9.132879, 1.289367, 18.31297], [7.022438, 5.395074, 18.923305], [9.142309, 3.846869, 19.200632], [6.998389, 0.765747, 19.790561], [7.438878, 6.387558, 0.132649], [5.291407, 3.330192, 0.71907], [7.424662, 1.789427, 0.987944], [5.297959, 5.853995, 1.628312], [7.440271, 4.337962, 1.82213], [5.286388, 1.253386, 2.438369], [7.447985, 6.969178, 2.736755], [5.222009, 3.821744, 3.309668], [7.359864, 2.262887, 3.567608], [5.269091, 6.49674, 4.214315], [7.381295, 4.846688, 4.579739], [6.138323, 6.053834, 14.59687], [8.379113, 4.364093, 14.266581], [6.135904, 1.22677, 13.555029], [8.28129, 6.891917, 13.366594], [6.210705, 3.840612, 12.884932], [8.305664, 2.351463, 12.556656], [6.189652, 6.362168, 11.921813], [8.318219, 4.862277, 11.674233], [6.169569, 1.811219, 11.048326], [8.311451, 0.26519, 10.786979], [6.183495, 4.339728, 10.178404], [8.311492, 2.82004, 9.886224], [6.186108, 6.890354, 9.274876], [8.324893, 5.343875, 9.039389], [6.173241, 2.288109, 8.385496], [8.29982, 0.811712, 8.134427], [6.176824, 4.80286, 7.565148], [8.30188, 3.32262, 7.26066], [6.187082, 0.263825, 6.669993], [8.425903, 5.988334, 6.576834], [6.136818, 2.729037, 5.743347], [8.371745, 1.154618, 5.465731]]}}, {"cell": "clean (11-22) twin boundary", "k_mesh": [5, 5, 2], "energy_eV": -471251.61963105586, "stress_GPa": [[1.8758, 0.0, -0.0], [0.0, 1.0378, 0.0626], [-0.0, 0.0626, -0.0302]], "total_site_moment_bohr_magnetons": 0.0, "start_made_by": "relaxation in the learned potential PET-OMat", "start_angstrom": {"symbols": ["Ru", "Ru", "Ru", "Ru", "Ru", "Ru", "Ru", "Ru", "Ru", "Ru", "Ru", "Ru", "Ru", "Ru", "Ru", "Ru", "Ru", "Ru", "Ru", "Ru", "Ru", "Ru", "Ru", "Ru", "Ru", "Ru", "Ru", "Ru", "Ru", "Ru", "Ru", "Ru", "Ru", "Ru", "Ru", "Ru", "Ru", "Ru", "Ru", "Ru", "Ru", "Ru", "Ru", "Ru", "Ru", "Ru", "Ru", "Ru", "Ru", "Ru", "Ru", "Ru", "Ru", "Ru", "Ru", "Ru", "Ru", "Ru", "Ru", "Ru", "Ru", "Ru", "Ru", "Ru", "Ru", "Ru", "Ru", "Ru", "Ru", "Ru", "Ru", "Ru", "Ru", "Ru", "Ru", "Ru", "Ru", "Ru", "Ru", "Ru"], "cell": [[4.682946, 5.046903, -0.0], [-4.682946, 5.046903, -0.0], [0.0, -1.429956, 23.09771]], "positions": [[1.936356, 5.600171, 18.012226], [-1.932537, 3.076719, 18.012226], [-0.398132, -0.16113, 19.093845], [0.40195, 2.362321, 19.093845], [1.94678, 4.169196, 20.263036], [-1.942961, 1.645745, 20.263036], [-0.384989, 3.447389, 21.38852], [0.388808, 0.923937, 21.38852], [-2.73082, 2.715819, 22.542495], [2.734638, 5.239271, 22.542495], [-0.389347, 8.474634, 0.574299], [0.393165, 5.951182, 0.574299], [1.956483, 2.696162, 1.728274], [-1.952665, 5.219613, 1.728274], [-0.394693, 7.021257, 2.853759], [-4.284434, 4.497806, 2.853759], [-2.739604, 6.30468, 4.02295], [2.743423, 3.781229, 4.02295], [-0.405117, 5.590282, 5.104569], [0.408935, 8.113734, 5.104569], [-0.401537, 6.307587, 16.762403], [0.405355, 3.784136, 16.762403], [1.936608, 5.595296, 15.511534], [2.750156, 3.071845, 15.511534], [-0.398147, 4.881123, 14.43096], [0.401965, 2.357672, 14.43096], [1.9464, 4.161735, 13.259635], [-1.942581, 1.638284, 13.259635], [-0.386938, 3.440941, 12.138965], [0.390757, 5.964393, 12.138965], [1.954535, 2.702609, 10.977829], [2.73223, 5.22606, 10.977829], [-0.395073, 1.981815, 9.85716], [0.398891, 4.505266, 9.85716], [1.943326, 6.30933, 8.685835], [2.743438, 3.785878, 8.685835], [-0.404865, 5.595157, 7.605261], [0.408683, 3.071705, 7.605261], [1.939936, 4.882866, 6.354392], [-1.936118, 7.406317, 6.354392], [-2.74659, 5.600171, 18.012226], [2.750408, 3.076719, 18.012226], [-0.398132, 4.885773, 19.093845], [0.40195, 7.409224, 19.093845], [-2.736166, 4.169196, 20.263036], [-1.942961, 6.692647, 20.263036], [4.297956, 3.447389, 21.38852], [0.388808, 5.97084, 21.38852], [1.952126, 2.715819, 22.542495], [-1.948308, 5.239271, 22.542495], [-0.389347, 3.427731, 0.574299], [0.393165, 0.904279, 0.574299], [1.956483, 7.743064, 1.728274], [2.730281, 5.219613, 1.728274], [-0.394693, 1.974354, 2.853759], [0.398511, 4.497806, 2.853759], [1.943341, 6.30468, 4.02295], [-1.939523, 3.781229, 4.02295], [-0.405117, 0.54338, 5.104569], [0.408935, 3.066831, 5.104569], [-0.401537, 1.260684, 16.762403], [-4.277591, 3.784136, 16.762403], [-2.746338, 5.595296, 15.511534], [-1.93279, 3.071845, 15.511534], [-0.398147, -0.16578, 14.43096], [0.401965, 7.404574, 14.43096], [-2.736546, 4.161735, 13.259635], [-1.942581, 6.685187, 13.259635], [-0.386938, 8.487844, 12.138965], [0.390757, 0.91749, 12.138965], [-2.728411, 2.702609, 10.977829], [-1.950716, 5.22606, 10.977829], [-0.395073, 7.028718, 9.85716], [-4.284054, 4.505266, 9.85716], [-2.73962, 6.30933, 8.685835], [-1.939508, 3.785878, 8.685835], [-0.404865, 0.548254, 7.605261], [0.408683, 8.118608, 7.605261], [-2.743009, 4.882866, 6.354392], [-1.936118, 2.359414, 6.354392]]}, "relaxed_by_dft_angstrom": {"symbols": ["Ru", "Ru", "Ru", "Ru", "Ru", "Ru", "Ru", "Ru", "Ru", "Ru", "Ru", "Ru", "Ru", "Ru", "Ru", "Ru", "Ru", "Ru", "Ru", "Ru", "Ru", "Ru", "Ru", "Ru", "Ru", "Ru", "Ru", "Ru", "Ru", "Ru", "Ru", "Ru", "Ru", "Ru", "Ru", "Ru", "Ru", "Ru", "Ru", "Ru", "Ru", "Ru", "Ru", "Ru", "Ru", "Ru", "Ru", "Ru", "Ru", "Ru", "Ru", "Ru", "Ru", "Ru", "Ru", "Ru", "Ru", "Ru", "Ru", "Ru", "Ru", "Ru", "Ru", "Ru", "Ru", "Ru", "Ru", "Ru", "Ru", "Ru", "Ru", "Ru", "Ru", "Ru", "Ru", "Ru", "Ru", "Ru", "Ru", "Ru"], "cell": [[4.682946, 5.046903, 0.0], [-4.682946, 5.046903, 0.0], [0.0, -1.429956, 23.09771]], "positions": [[1.939258, 5.599033, 18.01309], [-1.93544, 3.075581, 18.01309], [-0.406529, -0.155664, 19.085657], [0.410347, 2.367787, 19.085657], [1.948109, 4.169616, 20.267463], [-1.94429, 1.646165, 20.267463], [-0.388038, 3.449269, 21.385978], [0.391856, 0.925818, 21.385978], [-2.73107, 2.711311, 22.546359], [2.734889, 5.234763, 22.546359], [-0.389597, 8.479142, 0.570435], [0.393416, 5.95569, 0.570435], [1.953435, 2.694281, 1.730817], [-1.949617, 5.217732, 1.730817], [-0.393364, 7.020837, 2.849332], [-4.285763, 4.497385, 2.849332], [-2.748002, 6.299214, 4.031138], [2.75182, 3.775763, 4.031138], [-0.402215, 5.59142, 5.103704], [0.406033, 8.114872, 5.103704], [-0.407131, 6.328487, 16.761617], [0.41095, 3.805036, 16.761617], [1.941139, 5.592477, 15.512982], [2.745625, 3.069026, 15.512982], [-0.407214, 4.881771, 14.439165], [0.411032, 2.35832, 14.439165], [1.949992, 4.158378, 13.253565], [-1.946174, 1.634926, 13.253565], [-0.389799, 3.446224, 12.144681], [0.393618, 5.969675, 12.144681], [1.951674, 2.697327, 10.972114], [2.735091, 5.220778, 10.972114], [-0.391481, 1.985172, 9.86323], [0.395299, 4.508624, 9.86323], [1.934259, 6.308682, 8.67763], [2.752505, 3.78523, 8.67763], [-0.400334, 5.597976, 7.603812], [0.404152, 3.074524, 7.603812], [1.934342, 4.861966, 6.355178], [-1.930523, 7.385417, 6.355178], [-2.743688, 5.599033, 18.01309], [2.747506, 3.075581, 18.01309], [-0.406529, 4.891239, 19.085657], [0.410347, 7.41469, 19.085657], [-2.734837, 4.169616, 20.267463], [-1.94429, 6.693068, 20.267463], [4.294908, 3.449269, 21.385978], [0.391856, 5.972721, 21.385978], [1.951876, 2.711311, 22.546359], [-1.948057, 5.234763, 22.546359], [-0.389597, 3.432239, 0.570435], [0.393416, 0.908787, 0.570435], [1.953435, 7.741184, 1.730817], [2.733329, 5.217732, 1.730817], [-0.393364, 1.973934, 2.849332], [0.397183, 4.497385, 2.849332], [1.934944, 6.299214, 4.031138], [-1.931126, 3.775763, 4.031138], [-0.402215, 0.544517, 5.103704], [0.406033, 3.067969, 5.103704], [-0.407131, 1.281584, 16.761617], [-4.271996, 3.805036, 16.761617], [-2.741807, 5.592477, 15.512982], [-1.937321, 3.069026, 15.512982], [-0.407214, -0.165132, 14.439165], [0.411032, 7.405223, 14.439165], [-2.732954, 4.158378, 13.253565], [-1.946174, 6.681829, 13.253565], [-0.389799, 8.493127, 12.144681], [0.393618, 0.922772, 12.144681], [-2.731272, 2.697327, 10.972114], [-1.947855, 5.220778, 10.972114], [-0.391481, 7.032075, 9.86323], [-4.287647, 4.508624, 9.86323], [-2.748687, 6.308682, 8.67763], [-1.930441, 3.78523, 8.67763], [-0.400334, 0.551073, 7.603812], [0.404152, 8.121427, 7.603812], [-2.748604, 4.861966, 6.355178], [-1.930523, 2.338514, 6.355178]]}}, {"cell": "(11-22) twin boundary with one Pb", "site": "in place of one Ru, 0.1 Å from site 3, with like sites only 2.65 Å apart, 12 neighbours at 2.70–2.84 Å and the next at 3.72", "energy_from_the_grain_eV": -0.622, "k_mesh": [5, 5, 2], "energy_eV": -477280.05759784963, "stress_GPa": [[-0.4923, -0.2576, 0.0128], [-0.2576, -1.4798, 0.0756], [0.0128, 0.0756, -2.4005]], "total_site_moment_bohr_magnetons": 0.0, "start_made_by": "relaxation in the learned potential PET-OMat", "start_angstrom": {"symbols": ["Ru", "Ru", "Ru", "Ru", "Ru", "Ru", "Ru", "Ru", "Ru", "Ru", "Ru", "Ru", "Ru", "Ru", "Ru", "Ru", "Ru", "Ru", "Ru", "Ru", "Ru", "Ru", "Ru", "Ru", "Ru", "Ru", "Ru", "Ru", "Ru", "Ru", "Ru", "Ru", "Ru", "Ru", "Ru", "Ru", "Ru", "Ru", "Ru", "Ru", "Ru", "Ru", "Ru", "Ru", "Ru", "Ru", "Ru", "Ru", "Ru", "Ru", "Ru", "Ru", "Ru", "Ru", "Ru", "Ru", "Ru", "Ru", "Ru", "Ru", "Ru", "Pb", "Ru", "Ru", "Ru", "Ru", "Ru", "Ru", "Ru", "Ru", "Ru", "Ru", "Ru", "Ru", "Ru", "Ru", "Ru", "Ru", "Ru", "Ru"], "cell": [[4.682946, 5.046903, 0.0], [-4.682946, 5.046903, 0.0], [0.0, -1.429956, 23.09771]], "positions": [[1.948443, 5.59778, 18.031765], [-1.866778, 3.069033, 18.067335], [-0.42486, -0.123665, 19.160616], [0.417368, 2.361693, 19.108577], [1.948981, 4.1756, 20.299604], [-1.950211, 1.6546, 20.304008], [-0.386323, 3.452601, 21.420563], [0.398349, 0.93398, 21.42534], [-2.728068, 2.718325, 22.576606], [2.737158, 5.240789, 22.575462], [-0.386262, 8.4826, 0.595719], [0.398408, 5.958968, 0.594998], [1.956394, 2.698667, 1.750178], [-1.946057, 5.223031, 1.750071], [-0.390485, 7.024768, 2.863327], [-4.282071, 4.500952, 2.864157], [-2.744985, 6.303099, 4.040751], [2.755177, 3.779646, 4.041106], [-0.397818, 5.594912, 5.108682], [0.408613, 8.118114, 5.108504], [-0.450766, 6.216979, 16.765253], [0.41823, 3.796674, 16.76537], [1.951206, 5.5908, 15.505269], [2.66199, 3.054625, 15.490993], [-0.389066, 4.890917, 14.415388], [0.416981, 2.351482, 14.425559], [1.9506, 4.163724, 13.231048], [-1.952837, 1.642659, 13.226986], [-0.388113, 3.448972, 12.119624], [0.393238, 5.974374, 12.127969], [1.955539, 2.701256, 10.959839], [2.737213, 5.226298, 10.953381], [-0.388119, 1.989701, 9.848499], [0.399968, 4.510279, 9.848917], [1.937042, 6.311975, 8.669031], [2.755486, 3.788056, 8.668903], [-0.396412, 5.601079, 7.600554], [0.407308, 3.077291, 7.598618], [1.938135, 4.864531, 6.354692], [-1.927425, 7.387093, 6.355482], [-2.711196, 5.631975, 18.069391], [2.664624, 3.060814, 18.043702], [-0.388369, 4.901218, 19.119196], [0.425108, 7.380432, 19.179314], [-2.723966, 4.176909, 20.288562], [-1.932059, 6.702837, 20.304069], [4.299356, 3.461571, 21.424136], [0.391256, 5.978393, 21.412835], [1.955904, 2.715495, 22.568204], [-1.946167, 5.238651, 22.57141], [-0.386356, 3.437221, 0.594763], [0.396699, 0.913367, 0.594346], [1.956125, 7.745576, 1.749281], [2.735959, 5.221404, 1.748926], [-0.390858, 1.977298, 2.864066], [0.400558, 4.500322, 2.864118], [1.93803, 6.302898, 4.041347], [-1.92813, 3.779897, 4.041568], [-0.398074, 0.547824, 5.108294], [0.408483, 3.071184, 5.108586], [-0.398108, 1.335696, 16.766106], [-4.243838, 3.714113, 16.766375], [-2.709789, 5.626887, 15.465791], [-1.869867, 3.062625, 15.46947], [-0.42518, -0.134234, 14.374111], [0.42502, 7.369061, 14.355426], [-2.722572, 4.165381, 13.242171], [-1.934111, 6.690473, 13.225661], [-0.385364, 8.505088, 12.116184], [0.400204, 0.929997, 12.115398], [-2.728279, 2.704282, 10.951517], [-1.946073, 5.223882, 10.957368], [-0.388212, 7.034884, 9.848048], [-4.284699, 4.511599, 9.84927], [-2.745515, 6.312063, 8.668288], [-1.926605, 3.789437, 8.66815], [-0.396718, 0.553944, 7.59967], [0.407317, 8.124427, 7.598526], [-2.745083, 4.864648, 6.355706], [-1.927717, 2.340344, 6.355477]]}, "relaxed_by_dft_angstrom": {"symbols": ["Ru", "Ru", "Ru", "Ru", "Ru", "Ru", "Ru", "Ru", "Ru", "Ru", "Ru", "Ru", "Ru", "Ru", "Ru", "Ru", "Ru", "Ru", "Ru", "Ru", "Ru", "Ru", "Ru", "Ru", "Ru", "Ru", "Ru", "Ru", "Ru", "Ru", "Ru", "Ru", "Ru", "Ru", "Ru", "Ru", "Ru", "Ru", "Ru", "Ru", "Ru", "Ru", "Ru", "Ru", "Ru", "Ru", "Ru", "Ru", "Ru", "Ru", "Ru", "Ru", "Ru", "Ru", "Ru", "Ru", "Ru", "Ru", "Ru", "Ru", "Ru", "Pb", "Ru", "Ru", "Ru", "Ru", "Ru", "Ru", "Ru", "Ru", "Ru", "Ru", "Ru", "Ru", "Ru", "Ru", "Ru", "Ru", "Ru", "Ru"], "cell": [[4.682946, 5.046903, 0.0], [-4.682946, 5.046903, 0.0], [0.0, -1.429956, 23.09771]], "positions": [[1.948907, 5.601854, 18.019324], [-1.859195, 3.065842, 18.067227], [-0.424471, -0.121278, 19.16161], [0.418617, 2.357594, 19.101571], [1.947703, 4.174789, 20.294416], [-1.959613, 1.656336, 20.302583], [-0.387267, 3.449888, 21.420584], [0.398073, 0.93056, 21.427853], [-2.728643, 2.723579, 22.575867], [2.738263, 5.241405, 22.571511], [-0.387486, 8.482466, 0.598321], [0.398756, 5.960183, 0.597449], [1.955328, 2.699843, 1.748098], [-1.947584, 5.224766, 1.748622], [-0.390813, 7.026768, 2.863397], [-4.282997, 4.501937, 2.864117], [-2.746237, 6.301299, 4.038746], [2.752913, 3.779882, 4.040828], [-0.39976, 5.595085, 5.111671], [0.407728, 8.11905, 5.109273], [-0.447424, 6.21174, 16.766974], [0.410781, 3.797562, 16.766171], [1.952232, 5.594502, 15.51545], [2.670433, 3.060653, 15.490448], [-0.385039, 4.882468, 14.411929], [0.41985, 2.34918, 14.432931], [1.950139, 4.16217, 13.235119], [-1.959889, 1.643666, 13.22733], [-0.389447, 3.445304, 12.120011], [0.39369, 5.971856, 12.132466], [1.954361, 2.698484, 10.962803], [2.737706, 5.227857, 10.956037], [-0.389708, 1.991328, 9.847253], [0.401536, 4.512236, 9.848131], [1.936194, 6.310089, 8.671754], [2.75593, 3.790324, 8.67073], [-0.399115, 5.60027, 7.600848], [0.405468, 3.077814, 7.599548], [1.937478, 4.866625, 6.356411], [-1.929242, 7.390569, 6.355906], [-2.704893, 5.628715, 18.074137], [2.670486, 3.068612, 18.044778], [-0.384582, 4.892652, 19.122845], [0.416646, 7.372318, 19.175287], [-2.724124, 4.175693, 20.287122], [-1.930617, 6.704577, 20.300572], [4.302736, 3.463988, 21.424142], [0.390753, 5.976938, 21.406801], [1.952865, 2.713929, 22.565562], [-1.947694, 5.244591, 22.56941], [-0.387757, 3.43931, 0.596375], [0.39616, 0.909545, 0.592848], [1.95555, 7.74384, 1.746159], [2.736352, 5.22352, 1.74872], [-0.391011, 1.978881, 2.864004], [0.399112, 4.50095, 2.864803], [1.936712, 6.305, 4.040722], [-1.927579, 3.781851, 4.042332], [-0.400589, 0.549354, 5.108299], [0.408854, 3.071315, 5.108813], [-0.384606, 1.330655, 16.767123], [-4.245785, 3.712175, 16.768079], [-2.703043, 5.621325, 15.459862], [-1.860926, 3.058162, 15.46693], [-0.425396, -0.130124, 14.374256], [0.418723, 7.363016, 14.361338], [-2.721884, 4.163804, 13.242356], [-1.931316, 6.692991, 13.229016], [-0.382414, 8.506114, 12.11548], [0.399668, 0.926155, 12.111486], [-2.729066, 2.710615, 10.952026], [-1.946931, 5.231264, 10.958815], [-0.389343, 7.03539, 9.845417], [-4.28526, 4.509414, 9.850475], [-2.746556, 6.312988, 8.66972], [-1.929153, 3.789542, 8.669946], [-0.398127, 0.553629, 7.597331], [0.407666, 8.12361, 7.59994], [-2.745482, 4.8673, 6.35619], [-1.929394, 2.343991, 6.352736]]}}, {"cell": "(11-22) twin boundary with one Pb", "site": "in place of one Ru, 0.0 Å from site 1, with like sites only 2.50 Å apart, 11 neighbours at 2.62–2.84 Å and the next at 3.63", "energy_from_the_grain_eV": -0.362, "k_mesh": [5, 5, 2], "energy_eV": -477279.78162092046, "stress_GPa": [[-0.314, -0.0269, -0.2331], [-0.0269, -1.4536, 0.404], [-0.2331, 0.404, -2.8676]], "total_site_moment_bohr_magnetons": 0.0, "start_made_by": "relaxation in the learned potential PET-OMat", "start_angstrom": {"symbols": ["Ru", "Ru", "Ru", "Ru", "Ru", "Ru", "Ru", "Ru", "Ru", "Ru", "Ru", "Ru", "Ru", "Ru", "Ru", "Ru", "Ru", "Ru", "Ru", "Ru", "Ru", "Ru", "Ru", "Ru", "Ru", "Ru", "Ru", "Ru", "Ru", "Ru", "Ru", "Ru", "Ru", "Ru", "Ru", "Ru", "Ru", "Ru", "Ru", "Ru", "Ru", "Ru", "Ru", "Ru", "Ru", "Ru", "Ru", "Ru", "Ru", "Ru", "Ru", "Ru", "Ru", "Ru", "Ru", "Ru", "Ru", "Ru", "Ru", "Ru", "Ru", "Ru", "Ru", "Ru", "Ru", "Ru", "Ru", "Ru", "Ru", "Ru", "Ru", "Ru", "Ru", "Ru", "Ru", "Ru", "Pb", "Ru", "Ru", "Ru"], "cell": [[4.682946, 5.046903, 0.0], [-4.682946, 5.046903, 0.0], [0.0, -1.429956, 23.09771]], "positions": [[1.942614, 5.601921, 18.02391], [-1.931128, 3.078871, 18.023233], [-0.40357, -0.151938, 19.090797], [0.413414, 2.370896, 19.089847], [1.948878, 4.173646, 20.267185], [-1.942339, 1.65092, 20.266888], [-0.388616, 3.455455, 21.380536], [0.391478, 0.930964, 21.380635], [-2.73197, 2.715816, 22.53586], [2.734066, 5.239569, 22.536406], [-0.393758, 8.483794, 0.552933], [0.390656, 5.962323, 0.558933], [1.947481, 2.70278, 1.71229], [-1.954007, 5.225691, 1.712314], [-0.397545, 7.027122, 2.833159], [-4.284694, 4.493885, 2.807012], [-2.757668, 6.302979, 4.013756], [2.729182, 3.767712, 4.002281], [-0.415278, 5.604914, 5.088187], [0.409129, 8.12446, 5.088076], [-0.400407, 6.329575, 16.778239], [0.416873, 3.804403, 16.777046], [1.950892, 5.58695, 15.533669], [2.753575, 3.065102, 15.533035], [-0.399057, 4.880112, 14.466243], [0.420201, 2.35644, 14.467739], [1.962057, 4.153666, 13.281527], [-1.934617, 1.627292, 13.285706], [-0.370633, 3.438998, 12.173921], [0.405704, 5.96367, 12.179256], [1.956563, 2.683804, 11.00638], [2.752458, 5.21159, 10.99805], [-0.39297, 2.033048, 9.959691], [0.407041, 4.515763, 9.907631], [1.897797, 6.318786, 8.743679], [2.724118, 3.736059, 8.727551], [-0.402434, 5.603817, 7.618741], [0.421688, 3.17311, 7.600868], [1.885144, 4.863807, 6.274451], [-1.931663, 7.403058, 6.364607], [-2.740349, 5.602223, 18.023527], [2.752211, 3.07894, 18.023098], [-0.403752, 4.894758, 19.091358], [0.413041, 7.41718, 19.089814], [-2.734832, 4.17379, 20.267192], [-1.94295, 6.697175, 20.267532], [4.29407, 3.45367, 21.379773], [0.392395, 5.977661, 21.380819], [1.948797, 2.716381, 22.536726], [-1.950012, 5.239429, 22.535856], [-0.393208, 3.440792, 0.553912], [0.3906, 0.91451, 0.551491], [1.949856, 7.749249, 1.709722], [2.726923, 5.221236, 1.709499], [-0.390734, 1.980348, 2.81866], [0.388728, 4.502952, 2.831223], [1.930591, 6.300486, 4.0132], [-1.935138, 3.781028, 3.994118], [-0.411895, 0.53688, 4.974067], [0.38314, 3.080256, 5.086236], [-0.400791, 1.281881, 16.779191], [-4.265434, 3.805355, 16.777942], [-2.73149, 5.589869, 15.531947], [-1.928354, 3.065069, 15.53214], [-0.396804, -0.168742, 14.46497], [0.421272, 7.400355, 14.467722], [-2.72144, 4.152578, 13.285578], [-1.935478, 6.676868, 13.276294], [-0.38169, 8.48374, 12.191055], [0.403163, 0.908709, 12.186607], [-2.709604, 2.683635, 11.010551], [-1.932193, 5.207843, 11.010674], [-0.387529, 7.0331, 9.881264], [-4.256946, 4.463572, 9.95174], [-2.6621, 6.315693, 8.736605], [-1.919375, 3.783867, 8.695097], [-0.353619, 0.573325, 7.583356], [0.455906, 8.050095, 7.622913], [-2.69239, 4.870746, 6.299773], [-1.984333, 2.376811, 6.298058]]}, "relaxed_by_dft_angstrom": {"symbols": ["Ru", "Ru", "Ru", "Ru", "Ru", "Ru", "Ru", "Ru", "Ru", "Ru", "Ru", "Ru", "Ru", "Ru", "Ru", "Ru", "Ru", "Ru", "Ru", "Ru", "Ru", "Ru", "Ru", "Ru", "Ru", "Ru", "Ru", "Ru", "Ru", "Ru", "Ru", "Ru", "Ru", "Ru", "Ru", "Ru", "Ru", "Ru", "Ru", "Ru", "Ru", "Ru", "Ru", "Ru", "Ru", "Ru", "Ru", "Ru", "Ru", "Ru", "Ru", "Ru", "Ru", "Ru", "Ru", "Ru", "Ru", "Ru", "Ru", "Ru", "Ru", "Ru", "Ru", "Ru", "Ru", "Ru", "Ru", "Ru", "Ru", "Ru", "Ru", "Ru", "Ru", "Ru", "Ru", "Ru", "Pb", "Ru", "Ru", "Ru"], "cell": [[4.682946, 5.046903, 0.0], [-4.682946, 5.046903, 0.0], [0.0, -1.429956, 23.09771]], "positions": [[1.943863, 5.600981, 18.021284], [-1.931298, 3.078534, 18.023481], [-0.404014, -0.152098, 19.090186], [0.414154, 2.372046, 19.090449], [1.950745, 4.174182, 20.266329], [-1.944189, 1.652522, 20.265669], [-0.387942, 3.45736, 21.378287], [0.392235, 0.933188, 21.380463], [-2.732462, 2.719694, 22.535442], [2.734265, 5.242279, 22.53561], [-0.392689, 8.487943, 0.549501], [0.391659, 5.967203, 0.558774], [1.948285, 2.707706, 1.710246], [-1.952875, 5.23042, 1.710011], [-0.401057, 7.03761, 2.830128], [-4.285643, 4.496926, 2.807472], [-2.751993, 6.314737, 4.01673], [2.72683, 3.773228, 3.994022], [-0.415437, 5.604849, 5.08544], [0.406279, 8.124215, 5.090679], [-0.399999, 6.325803, 16.778372], [0.415281, 3.802315, 16.778838], [1.951071, 5.583906, 15.533946], [2.755217, 3.061695, 15.531784], [-0.398902, 4.873296, 14.468463], [0.420252, 2.353746, 14.467878], [1.960785, 4.145053, 13.285947], [-1.932337, 1.618743, 13.288535], [-0.370609, 3.436392, 12.163153], [0.407923, 5.957594, 12.178832], [1.953518, 2.67752, 11.011674], [2.749238, 5.210808, 11.006303], [-0.39357, 2.016938, 9.958838], [0.409129, 4.508622, 9.90194], [1.905954, 6.313259, 8.749722], [2.721027, 3.71802, 8.738953], [-0.400085, 5.595669, 7.607166], [0.425063, 3.166446, 7.589683], [1.900131, 4.882541, 6.276669], [-1.915365, 7.413393, 6.37028], [-2.740798, 5.601289, 18.021485], [2.751367, 3.077576, 18.021487], [-0.404426, 4.893487, 19.092565], [0.41305, 7.415193, 19.089607], [-2.734285, 4.176193, 20.266813], [-1.94345, 6.697315, 20.265833], [4.295111, 3.455387, 21.379177], [0.393732, 5.978621, 21.380367], [1.94751, 2.719477, 22.536008], [-1.948226, 5.241655, 22.535132], [-0.392683, 3.441463, 0.549064], [0.391921, 0.919128, 0.552907], [1.951157, 7.757844, 1.709296], [2.72674, 5.223785, 1.710762], [-0.389504, 1.982219, 2.819501], [0.38794, 4.508656, 2.831408], [1.929227, 6.313911, 4.012305], [-1.933948, 3.78793, 3.990576], [-0.423601, 0.548873, 4.964704], [0.382259, 3.092477, 5.092023], [-0.400006, 1.27924, 16.778871], [-4.265791, 3.800826, 16.780476], [-2.732687, 5.585927, 15.531529], [-1.928341, 3.064059, 15.531268], [-0.398001, -0.166005, 14.465264], [0.419401, 7.397649, 14.471397], [-2.72271, 4.149877, 13.286533], [-1.934945, 6.676977, 13.276437], [-0.38239, 8.474743, 12.195673], [0.403727, 0.897638, 12.192194], [-2.706029, 2.67229, 11.019076], [-1.934964, 5.201001, 11.013413], [-0.386529, 7.025104, 9.878627], [-4.259749, 4.454882, 9.951309], [-2.664006, 6.313732, 8.743697], [-1.923051, 3.78833, 8.691393], [-0.36426, 0.55876, 7.581514], [0.459012, 8.039542, 7.632357], [-2.706537, 4.888473, 6.29392], [-1.986768, 2.403336, 6.300422]]}}, {"cell": "(11-22) twin boundary with one Pb", "site": "in place of one Ru, 0.0 Å from site 2, with like sites only 2.65 Å apart, 12 neighbours at 2.72–2.82 Å and the next at 3.71", "energy_from_the_grain_eV": -0.136, "k_mesh": [5, 5, 2], "energy_eV": -477279.5567929427, "stress_GPa": [[-0.3632, -0.0224, 0.0417], [-0.0224, -1.5888, -0.1087], [0.0417, -0.1087, -2.8376]], "total_site_moment_bohr_magnetons": 0.0, "start_made_by": "relaxation in the learned potential PET-OMat", "start_angstrom": {"symbols": ["Ru", "Ru", "Ru", "Ru", "Ru", "Ru", "Ru", "Ru", "Ru", "Ru", "Ru", "Ru", "Ru", "Ru", "Ru", "Ru", "Ru", "Ru", "Ru", "Ru", "Ru", "Ru", "Ru", "Ru", "Ru", "Ru", "Ru", "Ru", "Ru", "Ru", "Ru", "Ru", "Ru", "Ru", "Ru", "Ru", "Ru", "Ru", "Ru", "Ru", "Ru", "Ru", "Ru", "Ru", "Ru", "Ru", "Ru", "Ru", "Ru", "Ru", "Ru", "Ru", "Ru", "Ru", "Ru", "Ru", "Ru", "Pb", "Ru", "Ru", "Ru", "Ru", "Ru", "Ru", "Ru", "Ru", "Ru", "Ru", "Ru", "Ru", "Ru", "Ru", "Ru", "Ru", "Ru", "Ru", "Ru", "Ru", "Ru", "Ru"], "cell": [[4.682946, 5.046903, 0.0], [-4.682946, 5.046903, 0.0], [0.0, -1.429956, 23.09771]], "positions": [[1.942073, 5.59666, 18.007313], [-1.932277, 3.073874, 18.006296], [-0.403053, -0.158299, 19.074436], [0.413701, 2.364118, 19.073382], [1.950918, 4.165271, 20.250052], [-1.940547, 1.642613, 20.249982], [-0.384657, 3.44293, 21.363446], [0.395, 0.921654, 21.367007], [-2.724764, 2.699135, 22.512802], [2.744801, 5.225374, 22.509148], [-0.386292, 8.472229, 0.541686], [0.38675, 5.94248, 0.540158], [1.963989, 2.697628, 1.707204], [-1.92607, 5.25093, 1.647026], [-0.381964, 7.032038, 2.838781], [-4.335798, 4.501179, 2.810006], [-2.748863, 6.376838, 4.041075], [2.763215, 3.780756, 4.027077], [-0.315513, 5.688068, 5.149583], [0.330521, 8.159774, 5.156763], [-0.40443, 6.327736, 16.760497], [0.413043, 3.803655, 16.760866], [1.942753, 5.593075, 15.516859], [2.747533, 3.070193, 15.517803], [-0.406009, 4.882785, 14.448896], [0.412178, 2.358467, 14.449523], [1.950733, 4.160476, 13.268973], [-1.944162, 1.636428, 13.269151], [-0.389823, 3.448394, 12.16286], [0.394391, 5.970712, 12.16385], [1.950304, 2.701423, 11.000732], [2.735526, 5.221515, 10.997837], [-0.390349, 1.981891, 9.890676], [0.395589, 4.510095, 9.889935], [1.936026, 6.310009, 8.719587], [2.751885, 3.791629, 8.718803], [-0.420389, 5.596163, 7.63177], [0.396728, 3.078681, 7.635865], [1.954586, 4.873345, 6.391487], [-1.917089, 7.39549, 6.350068], [-2.740552, 5.597024, 18.008567], [2.751, 3.073827, 18.006865], [-0.404209, 4.888868, 19.076342], [0.413024, 7.412189, 19.074939], [-2.730876, 4.167883, 20.250432], [-1.939616, 6.691441, 20.251482], [4.299203, 3.44558, 21.371306], [0.395074, 5.968191, 21.36255], [1.956314, 2.707165, 22.52435], [-1.94753, 5.229061, 22.529088], [-0.382673, 3.424331, 0.553178], [0.407976, 0.899759, 0.538038], [1.941141, 7.702725, 1.644798], [2.748223, 5.223824, 1.72816], [-0.337552, 1.931315, 2.798346], [0.446169, 4.525212, 2.799314], [1.912859, 6.230493, 4.022551], [-1.919733, 3.778951, 4.068396], [-0.408197, 0.574196, 5.099979], [0.487168, 3.05435, 5.171341], [-0.404994, 1.28075, 16.761426], [-4.269453, 3.803864, 16.760965], [-2.739784, 5.593417, 15.517854], [-1.935717, 3.069746, 15.51731], [-0.405717, -0.164287, 14.448353], [0.412312, 7.404994, 14.448963], [-2.733062, 4.159748, 13.269491], [-1.944748, 6.682736, 13.268662], [-0.388954, 8.493565, 12.1644], [0.394804, 0.924541, 12.163822], [-2.730073, 2.700259, 10.998994], [-1.947644, 5.224991, 11.002675], [-0.393598, 7.033226, 9.888741], [-4.287583, 4.506294, 9.890988], [-2.744444, 6.312715, 8.709557], [-1.928938, 3.786967, 8.718698], [-0.396838, 0.543253, 7.635582], [0.414392, 8.113556, 7.645716], [-2.784881, 4.920731, 6.471927], [-1.935584, 2.319282, 6.480161]]}, "relaxed_by_dft_angstrom": {"symbols": ["Ru", "Ru", "Ru", "Ru", "Ru", "Ru", "Ru", "Ru", "Ru", "Ru", "Ru", "Ru", "Ru", "Ru", "Ru", "Ru", "Ru", "Ru", "Ru", "Ru", "Ru", "Ru", "Ru", "Ru", "Ru", "Ru", "Ru", "Ru", "Ru", "Ru", "Ru", "Ru", "Ru", "Ru", "Ru", "Ru", "Ru", "Ru", "Ru", "Ru", "Ru", "Ru", "Ru", "Ru", "Ru", "Ru", "Ru", "Ru", "Ru", "Ru", "Ru", "Ru", "Ru", "Ru", "Ru", "Ru", "Ru", "Pb", "Ru", "Ru", "Ru", "Ru", "Ru", "Ru", "Ru", "Ru", "Ru", "Ru", "Ru", "Ru", "Ru", "Ru", "Ru", "Ru", "Ru", "Ru", "Ru", "Ru", "Ru", "Ru"], "cell": [[4.682946, 5.046903, 0.0], [-4.682946, 5.046903, 0.0], [0.0, -1.429956, 23.09771]], "positions": [[1.943844, 5.594013, 18.00512], [-1.932452, 3.07241, 18.005908], [-0.402667, -0.164389, 19.073341], [0.412891, 2.360443, 19.073904], [1.950917, 4.160868, 20.245947], [-1.940542, 1.645094, 20.25018], [-0.384181, 3.43379, 21.360396], [0.395131, 0.915055, 21.365221], [-2.727057, 2.692039, 22.506958], [2.746337, 5.219736, 22.503103], [-0.386737, 8.466083, 0.546004], [0.385144, 5.930333, 0.539773], [1.962349, 2.693495, 1.70492], [-1.935539, 5.245129, 1.644734], [-0.383591, 7.03254, 2.843763], [-4.3244, 4.494655, 2.807632], [-2.742473, 6.384393, 4.052558], [2.76212, 3.785659, 4.027049], [-0.327984, 5.688706, 5.147108], [0.341139, 8.154469, 5.160135], [-0.402991, 6.326565, 16.760326], [0.412109, 3.802194, 16.75906], [1.941807, 5.594758, 15.516423], [2.748688, 3.073165, 15.51868], [-0.405823, 4.886019, 14.450857], [0.413982, 2.361442, 14.449719], [1.951872, 4.161371, 13.268895], [-1.944195, 1.638003, 13.270122], [-0.388808, 3.44945, 12.16333], [0.395138, 5.972103, 12.164494], [1.951706, 2.705185, 11.003308], [2.735689, 5.224683, 10.997383], [-0.389614, 1.986826, 9.897785], [0.400334, 4.518424, 9.89031], [1.940757, 6.314004, 8.711599], [2.753531, 3.795142, 8.72435], [-0.413076, 5.610769, 7.640065], [0.393518, 3.085387, 7.6445], [1.946716, 4.88086, 6.390627], [-1.919131, 7.401671, 6.358701], [-2.74055, 5.595928, 18.007312], [2.750263, 3.071072, 18.005531], [-0.40397, 4.886043, 19.078205], [0.413771, 7.405136, 19.078168], [-2.72986, 4.163835, 20.246868], [-1.938482, 6.683766, 20.249795], [4.29784, 3.447619, 21.373468], [0.395609, 5.965926, 21.363933], [1.952816, 2.704941, 22.521111], [-1.945627, 5.233119, 22.534159], [-0.385416, 3.424971, 0.551333], [0.40838, 0.892204, 0.536357], [1.944603, 7.694892, 1.636842], [2.743051, 5.221777, 1.725689], [-0.346075, 1.922196, 2.798847], [0.437181, 4.511045, 2.80699], [1.915729, 6.226299, 4.017926], [-1.932593, 3.778763, 4.05317], [-0.408683, 0.565728, 5.106687], [0.48469, 3.04779, 5.176126], [-0.403847, 1.280032, 16.762674], [-4.270209, 3.803624, 16.759611], [-2.738832, 5.595804, 15.518606], [-1.935663, 3.071493, 15.516392], [-0.405381, -0.161553, 14.449319], [0.413238, 7.408505, 14.448349], [-2.732982, 4.16352, 13.269625], [-1.944622, 6.685639, 13.268347], [-0.38784, 8.494996, 12.165989], [0.395321, 0.929351, 12.16222], [-2.730529, 2.705122, 10.996428], [-1.946269, 5.224837, 11.004912], [-0.392706, 7.040629, 9.892134], [-4.288625, 4.513184, 9.894891], [-2.745679, 6.314123, 8.707241], [-1.927905, 3.795088, 8.711982], [-0.394776, 0.549832, 7.638357], [0.413259, 8.12317, 7.648189], [-2.765915, 4.923014, 6.465865], [-1.94027, 2.328146, 6.469631]]}}, {"cell": "clean Σ7(0001) twist boundary", "k_mesh": [5, 5, 1], "energy_eV": -494812.4085025816, "stress_GPa": [[0.6578, 0.0154, 0.0758], [0.0154, 0.58, 0.4806], [0.0758, 0.4806, -0.583]], "total_site_moment_bohr_magnetons": 0.0, "start_made_by": "relaxation in the learned potential PET-OMat", "start_angstrom": {"symbols": ["Ru", "Ru", "Ru", "Ru", "Ru", "Ru", "Ru", "Ru", "Ru", "Ru", "Ru", "Ru", "Ru", "Ru", "Ru", "Ru", "Ru", "Ru", "Ru", "Ru", "Ru", "Ru", "Ru", "Ru", "Ru", "Ru", "Ru", "Ru", "Ru", "Ru", "Ru", "Ru", "Ru", "Ru", "Ru", "Ru", "Ru", "Ru", "Ru", "Ru", "Ru", "Ru", "Ru", "Ru", "Ru", "Ru", "Ru", "Ru", "Ru", "Ru", "Ru", "Ru", "Ru", "Ru", "Ru", "Ru", "Ru", "Ru", "Ru", "Ru", "Ru", "Ru", "Ru", "Ru", "Ru", "Ru", "Ru", "Ru", "Ru", "Ru", "Ru", "Ru", "Ru", "Ru", "Ru", "Ru", "Ru", "Ru", "Ru", "Ru", "Ru", "Ru", "Ru", "Ru"], "cell": [[6.75925, 2.341473, 0.0], [1.35185, 7.024419, 0.0], [0.225308, 2.809767, 25.827049]], "positions": [[0.902868, 3.211576, 22.634739], [6.273424, 4.771866, 20.570507], [2.272997, 5.568204, 22.641307], [0.995891, 4.755861, 20.528429], [3.634771, 7.895809, 22.659712], [2.262351, 7.191777, 20.583], [4.953037, 10.230827, 22.644286], [3.587868, 9.466134, 20.482817], [4.951775, 5.563034, 22.679891], [3.578474, 4.743721, 20.551294], [6.321469, 7.865378, 22.657082], [4.992962, 7.099325, 20.512741], [7.659033, 10.244788, 22.645814], [6.302421, 9.418321, 20.603267], [0.686711, 0.401295, 1.081702], [7.665914, 11.79725, 24.779835], [2.037118, 2.747386, 1.080806], [0.915997, 4.772589, 24.774962], [3.38613, 5.085299, 1.077103], [2.259016, 7.119687, 24.779676], [4.741876, 7.427949, 1.081066], [3.609691, 9.457248, 24.762253], [4.742724, 2.742212, 1.099537], [3.611227, 4.769961, 24.778631], [6.094287, 5.078427, 1.082655], [4.96678, 7.113478, 24.78574], [7.437415, 7.425723, 1.085965], [6.316775, 9.451075, 24.780367], [2.073836, 7.429092, 5.292091], [7.447708, 8.988986, 3.225661], [2.058842, 2.777042, 5.256673], [0.695641, 1.953935, 3.215358], [3.355308, 5.101786, 5.345286], [2.030174, 4.332796, 3.208727], [4.771797, 7.448068, 5.310386], [3.399852, 6.637977, 3.18046], [4.764372, 2.740607, 5.386003], [3.401707, 1.964692, 3.215275], [6.095573, 5.000514, 5.281654], [4.718445, 4.304192, 3.206577], [7.356886, 7.44464, 5.325313], [6.078654, 6.628881, 3.219114], [1.527866, 5.028132, 16.110754], [6.664718, 7.181141, 18.223745], [4.035603, 4.066397, 16.116173], [2.498455, 3.848061, 18.25843], [7.931295, 10.066205, 16.132493], [6.378504, 9.893301, 18.171444], [3.668701, 6.715937, 16.137154], [2.118374, 6.446765, 18.192878], [6.184978, 5.710265, 16.138042], [4.672639, 5.524188, 18.300774], [3.288831, 9.412189, 16.096887], [0.430285, 2.116533, 18.216664], [5.777623, 8.407314, 16.131516], [4.251338, 8.155354, 18.227038], [1.547048, 5.052375, 11.862162], [6.749485, 7.171768, 13.999498], [4.0543, 4.053639, 11.860983], [2.508498, 3.827598, 13.985798], [7.913766, 10.072383, 11.869683], [6.371462, 9.851587, 13.999765], [3.662779, 6.722991, 11.852136], [2.12053, 6.497933, 13.99763], [6.176185, 5.726581, 11.863688], [4.634583, 5.501326, 14.008517], [1.924368, 2.37216, 11.861516], [0.383234, 2.151433, 13.992624], [5.788143, 8.395804, 11.874574], [4.242523, 8.169536, 14.001038], [1.635983, 5.043784, 7.643166], [6.769664, 7.19568, 9.746989], [4.04586, 4.058929, 7.639888], [2.518893, 3.815795, 9.731402], [7.87046, 10.105978, 7.635613], [5.010824, 2.811502, 9.765272], [3.630803, 6.701983, 7.554616], [2.112703, 6.516207, 9.725546], [6.170389, 5.782035, 7.66414], [4.627182, 5.50647, 9.725727], [1.912656, 2.330351, 7.690208], [0.361871, 2.15711, 9.729363], [5.796156, 8.373907, 7.608014], [4.259148, 8.157594, 9.742872]]}, "relaxed_by_dft_angstrom": {"symbols": ["Ru", "Ru", "Ru", "Ru", "Ru", "Ru", "Ru", "Ru", "Ru", "Ru", "Ru", "Ru", "Ru", "Ru", "Ru", "Ru", "Ru", "Ru", "Ru", "Ru", "Ru", "Ru", "Ru", "Ru", "Ru", "Ru", "Ru", "Ru", "Ru", "Ru", "Ru", "Ru", "Ru", "Ru", "Ru", "Ru", "Ru", "Ru", "Ru", "Ru", "Ru", "Ru", "Ru", "Ru", "Ru", "Ru", "Ru", "Ru", "Ru", "Ru", "Ru", "Ru", "Ru", "Ru", "Ru", "Ru", "Ru", "Ru", "Ru", "Ru", "Ru", "Ru", "Ru", "Ru", "Ru", "Ru", "Ru", "Ru", "Ru", "Ru", "Ru", "Ru", "Ru", "Ru", "Ru", "Ru", "Ru", "Ru", "Ru", "Ru", "Ru", "Ru", "Ru", "Ru"], "cell": [[6.75925, 2.341473, 0.0], [1.35185, 7.024419, 0.0], [0.225308, 2.809767, 25.827049]], "positions": [[0.908792, 3.205476, 22.630252], [6.289533, 4.764894, 20.567296], [2.272858, 5.557547, 22.635755], [0.986373, 4.737231, 20.539075], [3.629604, 7.889319, 22.662644], [2.272736, 7.161603, 20.574546], [4.957556, 10.221301, 22.638516], [3.597254, 9.46409, 20.501941], [4.958827, 5.553173, 22.67764], [3.583399, 4.739599, 20.54551], [6.322589, 7.866634, 22.65319], [4.987436, 7.086538, 20.51908], [7.662405, 10.235023, 22.640287], [6.300674, 9.409823, 20.586335], [0.688528, 0.401273, 1.095444], [7.66629, 11.79822, 24.766783], [2.039298, 2.750667, 1.087625], [0.918363, 4.769259, 24.771678], [3.388663, 5.08893, 1.098839], [2.262864, 7.117142, 24.771539], [4.740085, 7.43395, 1.097937], [3.609862, 9.453592, 24.751876], [4.745325, 2.746498, 1.110454], [3.615456, 4.765013, 24.762643], [6.093595, 5.081548, 1.091955], [4.967098, 7.110065, 24.763826], [7.437149, 7.429977, 1.088748], [6.317033, 9.448626, 24.774463], [2.062757, 7.436791, 5.297872], [7.445714, 8.995305, 3.231039], [2.064392, 2.788939, 5.275507], [0.695929, 1.963811, 3.220875], [3.366294, 5.114991, 5.339251], [2.032436, 4.332841, 3.21257], [4.76922, 7.453279, 5.315918], [3.395908, 6.647746, 3.182224], [4.759841, 2.743291, 5.36512], [3.399234, 1.97564, 3.221279], [6.088373, 5.031912, 5.288662], [4.727035, 4.310366, 3.203161], [7.369325, 7.462649, 5.316503], [6.082201, 6.64078, 3.224191], [1.530126, 5.043136, 16.115482], [6.673588, 7.184978, 18.225622], [4.039669, 4.070057, 16.118487], [2.489797, 3.851593, 18.252466], [7.925754, 10.073951, 16.134712], [6.375124, 9.906801, 18.189666], [3.66809, 6.725406, 16.140739], [2.125283, 6.468551, 18.201953], [6.18271, 5.722132, 16.143165], [4.661313, 5.544233, 18.273199], [3.285354, 9.416169, 16.100107], [0.416734, 2.141605, 18.21412], [5.780229, 8.416187, 16.133762], [4.257736, 8.169572, 18.232619], [1.549224, 5.049625, 11.85374], [6.744457, 7.173854, 14.006943], [4.054473, 4.050647, 11.844917], [2.507241, 3.82872, 14.003605], [7.910844, 10.067573, 11.860994], [6.368734, 9.854477, 14.011397], [3.661501, 6.720672, 11.840802], [2.120823, 6.497823, 14.005657], [6.172593, 5.725614, 11.855891], [4.633011, 5.502563, 14.019895], [1.923936, 2.368489, 11.849815], [0.383732, 2.155296, 13.99988], [5.786143, 8.393932, 11.855855], [4.23963, 8.171379, 14.016644], [1.622238, 5.03875, 7.640122], [6.764555, 7.179211, 9.741753], [4.036976, 4.044691, 7.632622], [2.513121, 3.805672, 9.728886], [7.878681, 10.081303, 7.640669], [5.010843, 2.807336, 9.762901], [3.637635, 6.68282, 7.584277], [2.112224, 6.502581, 9.719521], [6.159208, 5.759993, 7.656279], [4.624528, 5.495915, 9.721134], [1.912095, 2.314523, 7.671173], [0.364678, 2.149043, 9.725783], [5.803502, 8.370088, 7.613211], [4.252063, 8.153317, 9.739669]]}}, {"cell": "Σ7(0001) twist boundary with one Pb", "site": "in place of one Ru, with the grains slid, 10 neighbours at 2.56–2.83 Å and the next at 3.25", "energy_from_the_grain_eV": -1.062, "k_mesh": [5, 5, 1], "energy_eV": -500841.27274836105, "stress_GPa": [[-1.5445, -0.0123, 0.0495], [-0.0123, -1.6363, 0.0465], [0.0495, 0.0465, -3.4366]], "total_site_moment_bohr_magnetons": 0.0, "start_made_by": "relaxation in the learned potential PET-OMat", "start_angstrom": {"symbols": ["Ru", "Ru", "Ru", "Ru", "Ru", "Ru", "Ru", "Ru", "Ru", "Pb", "Ru", "Ru", "Ru", "Ru", "Ru", "Ru", "Ru", "Ru", "Ru", "Ru", "Ru", "Ru", "Ru", "Ru", "Ru", "Ru", "Ru", "Ru", "Ru", "Ru", "Ru", "Ru", "Ru", "Ru", "Ru", "Ru", "Ru", "Ru", "Ru", "Ru", "Ru", "Ru", "Ru", "Ru", "Ru", "Ru", "Ru", "Ru", "Ru", "Ru", "Ru", "Ru", "Ru", "Ru", "Ru", "Ru", "Ru", "Ru", "Ru", "Ru", "Ru", "Ru", "Ru", "Ru", "Ru", "Ru", "Ru", "Ru", "Ru", "Ru", "Ru", "Ru", "Ru", "Ru", "Ru", "Ru", "Ru", "Ru", "Ru", "Ru", "Ru", "Ru", "Ru", "Ru"], "cell": [[6.75925, 2.341473, 0.0], [1.35185, 7.024419, 0.0], [0.225308, 2.809767, 25.827049]], "positions": [[1.289205, 3.619032, 22.662781], [6.741402, 5.231123, 20.54763], [2.562795, 5.995827, 22.764321], [1.097068, 5.127347, 20.523609], [3.941956, 8.273621, 22.702455], [2.540934, 7.60721, 20.489561], [5.327036, 10.587447, 22.738722], [3.943508, 9.780314, 20.588705], [5.366283, 5.995155, 22.752203], [3.905287, 5.223604, 20.545801], [6.673842, 8.312871, 22.67888], [5.352742, 7.657247, 20.487474], [8.02663, 10.668433, 22.70613], [6.742693, 9.811842, 20.569997], [1.044589, 0.818586, 1.119064], [8.032486, 12.22175, 24.80743], [2.391984, 3.165167, 1.134395], [1.256694, 5.178903, 24.819028], [3.747873, 5.496492, 1.144501], [2.610809, 7.540398, 24.823769], [5.086696, 7.848419, 1.129958], [3.961137, 9.85514, 24.813433], [5.08926, 3.165683, 1.124615], [3.967368, 5.182548, 24.788827], [6.44887, 5.507213, 1.127049], [5.319183, 7.540542, 24.801046], [7.792766, 7.852065, 1.118635], [6.676098, 9.867407, 24.826259], [2.377891, 7.815834, 5.368367], [7.795676, 9.428079, 3.211504], [2.389766, 3.198619, 5.412012], [1.049987, 2.370753, 3.234578], [3.781175, 5.429285, 5.344419], [2.388301, 4.726008, 3.254398], [5.050645, 7.843449, 5.281095], [3.715209, 7.052885, 3.232823], [5.046672, 3.177701, 5.30577], [3.727747, 2.399018, 3.246788], [6.511998, 5.57321, 5.308815], [5.122684, 4.725055, 3.243198], [7.789237, 7.897795, 5.297736], [6.450391, 7.087081, 3.247443], [1.17954, 4.669191, 16.091158], [6.450342, 6.733608, 18.261065], [3.695035, 3.609713, 16.087021], [2.13142, 3.441229, 18.157262], [7.548673, 9.646783, 16.123202], [5.941161, 9.425315, 18.216213], [3.316647, 6.335319, 16.086236], [1.824817, 6.170379, 18.218418], [5.873461, 5.322112, 16.072816], [4.322675, 5.082241, 18.001903], [2.92582, 8.989032, 16.11804], [0.047063, 1.708021, 18.240904], [5.458444, 7.971564, 16.087222], [3.88171, 7.766015, 18.205293], [1.197704, 4.629983, 11.843287], [6.408042, 6.755704, 13.972292], [3.708787, 3.626823, 11.846747], [2.154553, 3.410325, 13.996361], [7.570507, 9.64442, 11.83022], [6.022057, 9.427727, 13.986329], [3.316671, 6.312555, 11.84069], [1.775425, 6.088484, 13.985576], [5.824996, 5.299301, 11.842621], [4.287416, 5.07909, 13.98439], [1.578048, 1.953513, 11.838857], [0.039343, 1.727429, 13.993081], [5.446827, 7.976828, 11.82966], [3.897573, 7.763741, 13.996523], [1.176018, 4.567452, 7.642577], [6.411664, 6.718244, 9.720326], [3.717441, 3.634566, 7.602453], [2.172157, 3.395272, 9.756526], [7.623777, 9.606415, 7.571745], [4.680729, 2.423683, 9.738415], [3.290908, 6.373255, 7.672176], [1.77031, 6.056764, 9.715163], [5.769836, 5.252542, 7.661357], [4.255517, 5.070558, 9.742526], [1.571406, 1.930903, 7.61889], [0.035682, 1.720248, 9.717214], [5.50066, 7.990442, 7.699749], [3.895816, 7.768412, 9.724028]]}, "relaxed_by_dft_angstrom": {"symbols": ["Ru", "Ru", "Ru", "Ru", "Ru", "Ru", "Ru", "Ru", "Ru", "Pb", "Ru", "Ru", "Ru", "Ru", "Ru", "Ru", "Ru", "Ru", "Ru", "Ru", "Ru", "Ru", "Ru", "Ru", "Ru", "Ru", "Ru", "Ru", "Ru", "Ru", "Ru", "Ru", "Ru", "Ru", "Ru", "Ru", "Ru", "Ru", "Ru", "Ru", "Ru", "Ru", "Ru", "Ru", "Ru", "Ru", "Ru", "Ru", "Ru", "Ru", "Ru", "Ru", "Ru", "Ru", "Ru", "Ru", "Ru", "Ru", "Ru", "Ru", "Ru", "Ru", "Ru", "Ru", "Ru", "Ru", "Ru", "Ru", "Ru", "Ru", "Ru", "Ru", "Ru", "Ru", "Ru", "Ru", "Ru", "Ru", "Ru", "Ru", "Ru", "Ru", "Ru", "Ru"], "cell": [[6.75925, 2.341473, 0.0], [1.35185, 7.024419, 0.0], [0.225308, 2.809767, 25.827049]], "positions": [[1.261795, 3.624645, 22.665289], [6.720896, 5.225513, 20.547425], [2.551166, 6.001577, 22.7614], [1.093361, 5.149267, 20.522702], [3.930407, 8.282525, 22.695976], [2.515489, 7.631146, 20.506952], [5.307211, 10.607517, 22.743575], [3.910655, 9.782668, 20.571856], [5.337955, 6.003374, 22.751541], [3.892201, 5.222283, 20.540994], [6.654923, 8.315036, 22.674882], [5.347591, 7.647078, 20.49401], [8.008398, 10.676133, 22.699402], [6.709787, 9.820731, 20.593648], [1.025842, 0.822233, 1.114288], [8.019006, 12.222405, 24.808005], [2.372089, 3.168533, 1.137982], [1.234394, 5.180935, 24.811327], [3.728857, 5.49474, 1.12304], [2.58502, 7.544194, 24.815446], [5.0711, 7.843756, 1.116844], [3.943362, 9.85781, 24.815522], [5.073621, 3.163739, 1.128594], [3.946992, 5.192692, 24.794676], [6.434381, 5.506457, 1.128193], [5.303269, 7.552276, 24.811137], [7.783583, 7.853329, 1.12332], [6.668342, 9.871544, 24.83178], [2.367578, 7.819257, 5.351015], [7.782642, 9.418827, 3.209937], [2.375473, 3.194126, 5.385495], [1.032635, 2.369071, 3.232751], [3.742103, 5.427772, 5.337334], [2.371528, 4.727223, 3.254208], [5.028006, 7.848254, 5.294837], [3.708638, 7.048486, 3.23446], [5.045589, 3.182287, 5.341304], [3.716266, 2.387844, 3.237675], [6.49099, 5.53234, 5.301748], [5.094142, 4.720092, 3.250803], [7.772029, 7.872701, 5.313168], [6.429069, 7.078, 3.251304], [1.194455, 4.649433, 16.093319], [6.460895, 6.739633, 18.259176], [3.707476, 3.604576, 16.089797], [2.158793, 3.425676, 18.177468], [7.576002, 9.639817, 16.121604], [5.98033, 9.40993, 18.197647], [3.333377, 6.326624, 16.090781], [1.820625, 6.146053, 18.211997], [5.892723, 5.309307, 16.073168], [4.350425, 5.066474, 18.025671], [2.945513, 8.988272, 16.122606], [0.090834, 1.683581, 18.23446], [5.470801, 7.9594, 16.091249], [3.88196, 7.760731, 18.198294], [1.212406, 4.63063, 11.837777], [6.429613, 6.752305, 13.973309], [3.722244, 3.628043, 11.850695], [2.170607, 3.410276, 13.986349], [7.58914, 9.646274, 11.831605], [6.038087, 9.420674, 13.986725], [3.330405, 6.313847, 11.845942], [1.790489, 6.085683, 13.989591], [5.840506, 5.297534, 11.841808], [4.307153, 5.07578, 13.980228], [1.59142, 1.955974, 11.836513], [0.055124, 1.719881, 13.992264], [5.462895, 7.97828, 11.83886], [3.916077, 7.760273, 13.988943], [1.211574, 4.58444, 7.641112], [6.427452, 6.736759, 9.724992], [3.730687, 3.650474, 7.614555], [2.187836, 3.403746, 9.756344], [7.630492, 9.645597, 7.594497], [4.692905, 2.419346, 9.737051], [3.294732, 6.374995, 7.640912], [1.785873, 6.070124, 9.716917], [5.806673, 5.264768, 7.658972], [4.280227, 5.080248, 9.737662], [1.591432, 1.938487, 7.637876], [0.046302, 1.725457, 9.717825], [5.513057, 7.994919, 7.669863], [3.923252, 7.766624, 9.719485]]}}], "run_times": ["r²SCAN lattice constants in the DFT code (2 atoms): 54 s on 16 vCPUs (Intel Xeon).", "r²SCAN equation of state in the DFT code (2 atoms): 19 s on 16 vCPUs (AMD EPYC).", "vibrations with the learned potential PET-OMat (96 atoms): 56 s on 16 vCPUs (AMD EPYC).", "search for sites, and vibrations, with the learned potential PET-OMat, 4 runs (80 to 96 atoms): 67 to 198 s each on 16 vCPUs (AMD EPYC, Intel Xeon).", "r²SCAN relaxation, 11 runs (80 to 96 atoms): 39 to 466 s each on 16 vCPUs (AMD EPYC, Intel Xeon).", "search for the boundary's structure with the learned potential PET-OMat, 3 runs (80 to 88 atoms): 65 to 67 s each on 16 vCPUs (AMD EPYC)."]}